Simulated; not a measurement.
{"material": "S in W at 750 K", "family": "solutes at the grain boundaries of liners, plugs and other chip metals", "design": {"metal": "W", "solute": "S", "kelvin": 750}, "subject": "A solute's segregation to high-angle grain boundaries of a metal", "method": "The DFT code: r²SCAN with PAW at 420 eV and Gaussian smearing of 0.2 eV, extrapolated to none, with spin where the host is Co, and a starting spin on solutes that may keep one. One solute lies in a crystal of 96 to 128 atoms, or at one of three high-angle boundaries in a periodic bicrystal of 80 to 112. The learned potential PET-OMat (or PET-MAD, for Ti, and for O and F in Co, Mo and W) picks up to four sites at each, and DFT relaxes them. The boundaries' widths, the harmonic vibrations and the thermal expansion come from such a potential. White and Coghlan's isotherm combines the sites. Each energy is corrected, from DFT's stress, for the strain that the cell would release if the grain could swell or the boundary widen. The boundary's stiffness is the potential's.", "check_against_measurements": {"summary": "No usable free energy of one solute was found measured in any of these metals, so the checks are on others. On fourteen pairs in Cu, Ni, Al, Pt and Nb, the change between two solutes was 0.28 eV off, against 0.46 for predicting no change, and on ten in Fe it was 0.55 against 0.35, mostly since P and S were 1.1 and 0.7 eV too strong, with nearly every large change in the right direction. The measured values were about 0.6 of ours, so the error grows with the strength. Four pairs in hcp metals were checked, which is too few for a verdict. Ca and Y in Mg (−0.37 and −0.25 eV) were near the −0.32 and −0.27 that we derived from single boundaries' profiles (Mouhib 2024, whose own value from the peak is about −0.16, and Robson 2016). Co and Cr in Zr were too strong by 1.2 and 0.5 eV, against tracer diffusion's −0.07 and 0 (Corvalán Moya 2007), and the cause is unchecked. In an as-grown Ru film, which needn't be at equilibrium, one impurity that segregates in our calculation wasn't enriched at the boundaries (Wang and co-workers). Nothing checks the deepest site or the added volume, and the clean boundaries' energies, which the reports print, failed a check against hot metals, by threefold in W and Mo.", "properties": {"free energy of segregation to the boundaries": {"bar": "unchecked", "least_change_taken_as_resolved": "0.7 eV"}}, "failed": {"a clean boundary's energy": "an error in a change of 0.60 in the logarithm, against a bar of 0.30 and 0.50 for predicting no change"}}, "limits": "Three ordered boundaries stand for a polycrystal's. The sites fill independently, so solutes neither attract nor repel one another, beyond their own images 5 to 10 Å away. Whether the solute would dissolve or precipitate isn't tested. A site is set aside if the boundary rebuilds around it and stays so without the solute. In the small cell one grain can slide about 1 Å towards a solute. Such sites are kept, and their number is rough. A solute with no preference comes out near −0.05 eV, since the sites that are counted can make several monolayers. The boundaries in Ti, hcp Co and Au include twins or other boundaries of low energy, since some that are more general rebuild in the potential. r²SCAN in the DFT code gives hcp Co a fault of −75 mJ/m², against a measured 27 (Korner 1983), and magnetises Pd, which is held nonmagnetic here. The causes are unchecked. A solute with spin starts from one state in each cell, and no lower one is sought. In test cells of non-magnetic metals, of which only Cu's had a grain boundary, other starts lowered none by more than 0.13 eV, except Co in Au (0.7 eV). At the twist boundaries of Ti and hcp Co, the k-mesh lacks some of the cell's symmetry along its long axis, which the DFT code may warn of. The effect wasn't measured.", "values": [{"property": "volume that one dissolved atom adds", "value": -1.079, "unit": "Å³"}, {"property": "free energy of segregation to the boundaries", "value": -2.91, "unit": "eV"}, {"property": "segregation energy at the deepest site that was calculated", "value": -3.728, "unit": "eV"}], "free_energy_of_segregation_eV_by_kelvin": {"400": -2.979, "500": -2.959, "600": -2.939, "700": -2.919, "800": -2.9, "900": -2.88}, "report": "W is bcc here, with a = 3.169 Å and a bulk modulus of 320 GPa.\nIn the grain, S (in place of one W, 13 neighbours at 2.49–3.24 Å and the next at 3.64) changes the volume by -1.08 Å³, or -7% of one W atom's. The learned potential PET-OMat relaxed that cell, and r²SCAN relaxed it further.\nThe energy to move one S from the grain to each site, without vibrations, so that a negative one attracts it. The learned potential PET-OMat picked and first relaxed these sites, and r²SCAN in the DFT code relaxed them further wherever its forces asked for that. A site's number names a place in that clean boundary, and is the same for every solute in this metal. Its count can take in other sites that are nearly alike.\n  Σ3(111) tilt, clean 2.58 J/m² at 0 K:\n    -3.09 eV, counted as 5.7 sites/nm² (interstitial, 6 neighbours at 2.24–2.46 Å and the next at 3.16)\n    -3.01 eV, counted as 5.7 sites/nm² (interstitial, 9 neighbours at 2.25–2.86 Å and the next at 3.42)\n    -2.39 eV, counted as 11.5 sites/nm² (in place of one W, 0.6 Å from site 1, with like sites only 2.49 Å apart, 6 neighbours at 2.35–2.60 Å and the next at 3.16)\n  Σ5(310) tilt, clean 2.38 J/m² at 0 K:\n    -3.07 eV, counted as 6.3 sites/nm² (interstitial, 8 neighbours at 2.34–2.58 Å and the next at 3.38)\n  Σ5(210) tilt, clean 2.93 J/m² at 0 K:\n    -3.73 eV, counted as 4.5 sites/nm² (interstitial, 8 neighbours at 2.34–2.49 Å and the next at 3.09)\n    -3.12 eV, counted as 4.5 sites/nm² (interstitial, 6 neighbours at 2.27–2.69 Å and the next at 3.19)\n    -2.93 eV, counted as 4.5 sites/nm² (in place of one W, 0.4 Å from site 1, 6 neighbours at 2.51–2.66 Å and the next at 3.05)\n    Sites set aside, since the metal stayed rebuilt in the potential once the solute was gone: 6.\nTo the three boundaries together, at 750 K and a quarter of a monolayer, the free energy of segregation is -2.91 eV. It would be -3.07 without the vibrations and thermal expansion, which are the learned potential's, on the structures that it relaxed.", "cells": [{"cell": "clean grain", "k_mesh": [6, 6, 6], "energy_eV": -1330853.9643856292, "stress_GPa": [[0.0317, 0.0, -0.0], [0.0, 0.0317, 0.0], [-0.0, 0.0, 0.0317]], "total_site_moment_bohr_magnetons": 0.0, "start_made_by": "the ideal lattice", "start_angstrom": {"symbols": ["W", "W", "W", "W", "W", "W", "W", "W", "W", "W", "W", "W", "W", "W", "W", "W", "W", "W", "W", "W", "W", "W", "W", "W", "W", "W", "W", "W", "W", "W", "W", "W", "W", "W", "W", "W", "W", "W", "W", "W", "W", "W", "W", "W", "W", "W", "W", "W", "W", "W", "W", "W", "W", "W", "W", "W", "W", "W", "W", "W", "W", "W", "W", "W", "W", "W", "W", "W", "W", "W", "W", "W", "W", "W", "W", "W", "W", "W", "W", "W", "W", "W", "W", "W", "W", "W", "W", "W", "W", "W", "W", "W", "W", "W", "W", "W", "W", "W", "W", "W", "W", "W", "W", "W", "W", "W", "W", "W", "W", "W", "W", "W", "W", "W", "W", "W", "W", "W", "W", "W", "W", "W", "W", "W", "W", "W", "W", "W"], "cell": [[12.6752, 0.0, 0.0], [0.0, 12.6752, 0.0], [0.0, 0.0, 12.6752]], "positions": [[0.0, 0.0, 0.0], [1.5844, 1.5844, 1.5844], [0.0, 0.0, 3.1688], [1.5844, 1.5844, 4.7532], [0.0, 0.0, 6.3376], [1.5844, 1.5844, 7.922], [0.0, 0.0, 9.5064], [1.5844, 1.5844, 11.0908], [0.0, 3.1688, 0.0], [1.5844, 4.7532, 1.5844], [0.0, 3.1688, 3.1688], [1.5844, 4.7532, 4.7532], [0.0, 3.1688, 6.3376], [1.5844, 4.7532, 7.922], [0.0, 3.1688, 9.5064], [1.5844, 4.7532, 11.0908], [0.0, 6.3376, 0.0], [1.5844, 7.922, 1.5844], [0.0, 6.3376, 3.1688], [1.5844, 7.922, 4.7532], [0.0, 6.3376, 6.3376], [1.5844, 7.922, 7.922], [0.0, 6.3376, 9.5064], [1.5844, 7.922, 11.0908], [0.0, 9.5064, 0.0], [1.5844, 11.0908, 1.5844], [0.0, 9.5064, 3.1688], [1.5844, 11.0908, 4.7532], [0.0, 9.5064, 6.3376], [1.5844, 11.0908, 7.922], [0.0, 9.5064, 9.5064], [1.5844, 11.0908, 11.0908], [3.1688, 0.0, 0.0], [4.7532, 1.5844, 1.5844], [3.1688, 0.0, 3.1688], [4.7532, 1.5844, 4.7532], [3.1688, 0.0, 6.3376], [4.7532, 1.5844, 7.922], [3.1688, 0.0, 9.5064], [4.7532, 1.5844, 11.0908], [3.1688, 3.1688, 0.0], [4.7532, 4.7532, 1.5844], [3.1688, 3.1688, 3.1688], [4.7532, 4.7532, 4.7532], [3.1688, 3.1688, 6.3376], [4.7532, 4.7532, 7.922], [3.1688, 3.1688, 9.5064], [4.7532, 4.7532, 11.0908], [3.1688, 6.3376, 0.0], [4.7532, 7.922, 1.5844], [3.1688, 6.3376, 3.1688], [4.7532, 7.922, 4.7532], [3.1688, 6.3376, 6.3376], [4.7532, 7.922, 7.922], [3.1688, 6.3376, 9.5064], [4.7532, 7.922, 11.0908], [3.1688, 9.5064, 0.0], [4.7532, 11.0908, 1.5844], [3.1688, 9.5064, 3.1688], [4.7532, 11.0908, 4.7532], [3.1688, 9.5064, 6.3376], [4.7532, 11.0908, 7.922], [3.1688, 9.5064, 9.5064], [4.7532, 11.0908, 11.0908], [6.3376, 0.0, 0.0], [7.922, 1.5844, 1.5844], [6.3376, 0.0, 3.1688], [7.922, 1.5844, 4.7532], [6.3376, 0.0, 6.3376], [7.922, 1.5844, 7.922], [6.3376, 0.0, 9.5064], [7.922, 1.5844, 11.0908], [6.3376, 3.1688, 0.0], [7.922, 4.7532, 1.5844], [6.3376, 3.1688, 3.1688], [7.922, 4.7532, 4.7532], [6.3376, 3.1688, 6.3376], [7.922, 4.7532, 7.922], [6.3376, 3.1688, 9.5064], [7.922, 4.7532, 11.0908], [6.3376, 6.3376, 0.0], [7.922, 7.922, 1.5844], [6.3376, 6.3376, 3.1688], [7.922, 7.922, 4.7532], [6.3376, 6.3376, 6.3376], [7.922, 7.922, 7.922], [6.3376, 6.3376, 9.5064], [7.922, 7.922, 11.0908], [6.3376, 9.5064, 0.0], [7.922, 11.0908, 1.5844], [6.3376, 9.5064, 3.1688], [7.922, 11.0908, 4.7532], [6.3376, 9.5064, 6.3376], [7.922, 11.0908, 7.922], [6.3376, 9.5064, 9.5064], [7.922, 11.0908, 11.0908], [9.5064, 0.0, 0.0], [11.0908, 1.5844, 1.5844], [9.5064, 0.0, 3.1688], [11.0908, 1.5844, 4.7532], [9.5064, 0.0, 6.3376], [11.0908, 1.5844, 7.922], [9.5064, 0.0, 9.5064], [11.0908, 1.5844, 11.0908], [9.5064, 3.1688, 0.0], [11.0908, 4.7532, 1.5844], [9.5064, 3.1688, 3.1688], [11.0908, 4.7532, 4.7532], [9.5064, 3.1688, 6.3376], [11.0908, 4.7532, 7.922], [9.5064, 3.1688, 9.5064], [11.0908, 4.7532, 11.0908], [9.5064, 6.3376, 0.0], [11.0908, 7.922, 1.5844], [9.5064, 6.3376, 3.1688], [11.0908, 7.922, 4.7532], [9.5064, 6.3376, 6.3376], [11.0908, 7.922, 7.922], [9.5064, 6.3376, 9.5064], [11.0908, 7.922, 11.0908], [9.5064, 9.5064, 0.0], [11.0908, 11.0908, 1.5844], [9.5064, 9.5064, 3.1688], [11.0908, 11.0908, 4.7532], [9.5064, 9.5064, 6.3376], [11.0908, 11.0908, 7.922], [9.5064, 9.5064, 9.5064], [11.0908, 11.0908, 11.0908]]}, "relaxed_by_dft_angstrom": {"symbols": ["W", "W", "W", "W", "W", "W", "W", "W", "W", "W", "W", "W", "W", "W", "W", "W", "W", "W", "W", "W", "W", "W", "W", "W", "W", "W", "W", "W", "W", "W", "W", "W", "W", "W", "W", "W", "W", "W", "W", "W", "W", "W", "W", "W", "W", "W", "W", "W", "W", "W", "W", "W", "W", "W", "W", "W", "W", "W", "W", "W", "W", "W", "W", "W", "W", "W", "W", "W", "W", "W", "W", "W", "W", "W", "W", "W", "W", "W", "W", "W", "W", "W", "W", "W", "W", "W", "W", "W", "W", "W", "W", "W", "W", "W", "W", "W", "W", "W", "W", "W", "W", "W", "W", "W", "W", "W", "W", "W", "W", "W", "W", "W", "W", "W", "W", "W", "W", "W", "W", "W", "W", "W", "W", "W", "W", "W", "W", "W"], "cell": [[12.6752, 0.0, 0.0], [0.0, 12.6752, 0.0], [0.0, 0.0, 12.6752]], "positions": [[-0.0, -0.0, -0.0], [1.5844, 1.5844, 1.5844], [-0.0, -0.0, 3.1688], [1.5844, 1.5844, 4.7532], [-0.0, -0.0, 6.3376], [1.5844, 1.5844, 7.922], [-0.0, -0.0, 9.5064], [1.5844, 1.5844, 11.0908], [-0.0, 3.1688, -0.0], [1.5844, 4.7532, 1.5844], [-0.0, 3.1688, 3.1688], [1.5844, 4.7532, 4.7532], [-0.0, 3.1688, 6.3376], [1.5844, 4.7532, 7.922], [-0.0, 3.1688, 9.5064], [1.5844, 4.7532, 11.0908], [-0.0, 6.3376, -0.0], [1.5844, 7.922, 1.5844], [-0.0, 6.3376, 3.1688], [1.5844, 7.922, 4.7532], [-0.0, 6.3376, 6.3376], [1.5844, 7.922, 7.922], [-0.0, 6.3376, 9.5064], [1.5844, 7.922, 11.0908], [-0.0, 9.5064, -0.0], [1.5844, 11.0908, 1.5844], [-0.0, 9.5064, 3.1688], [1.5844, 11.0908, 4.7532], [-0.0, 9.5064, 6.3376], [1.5844, 11.0908, 7.922], [-0.0, 9.5064, 9.5064], [1.5844, 11.0908, 11.0908], [3.1688, -0.0, -0.0], [4.7532, 1.5844, 1.5844], [3.1688, -0.0, 3.1688], [4.7532, 1.5844, 4.7532], [3.1688, -0.0, 6.3376], [4.7532, 1.5844, 7.922], [3.1688, -0.0, 9.5064], [4.7532, 1.5844, 11.0908], [3.1688, 3.1688, -0.0], [4.7532, 4.7532, 1.5844], [3.1688, 3.1688, 3.1688], [4.7532, 4.7532, 4.7532], [3.1688, 3.1688, 6.3376], [4.7532, 4.7532, 7.922], [3.1688, 3.1688, 9.5064], [4.7532, 4.7532, 11.0908], [3.1688, 6.3376, -0.0], [4.7532, 7.922, 1.5844], [3.1688, 6.3376, 3.1688], [4.7532, 7.922, 4.7532], [3.1688, 6.3376, 6.3376], [4.7532, 7.922, 7.922], [3.1688, 6.3376, 9.5064], [4.7532, 7.922, 11.0908], [3.1688, 9.5064, -0.0], [4.7532, 11.0908, 1.5844], [3.1688, 9.5064, 3.1688], [4.7532, 11.0908, 4.7532], [3.1688, 9.5064, 6.3376], [4.7532, 11.0908, 7.922], [3.1688, 9.5064, 9.5064], [4.7532, 11.0908, 11.0908], [6.3376, -0.0, -0.0], [7.922, 1.5844, 1.5844], [6.3376, -0.0, 3.1688], [7.922, 1.5844, 4.7532], [6.3376, -0.0, 6.3376], [7.922, 1.5844, 7.922], [6.3376, -0.0, 9.5064], [7.922, 1.5844, 11.0908], [6.3376, 3.1688, -0.0], [7.922, 4.7532, 1.5844], [6.3376, 3.1688, 3.1688], [7.922, 4.7532, 4.7532], [6.3376, 3.1688, 6.3376], [7.922, 4.7532, 7.922], [6.3376, 3.1688, 9.5064], [7.922, 4.7532, 11.0908], [6.3376, 6.3376, -0.0], [7.922, 7.922, 1.5844], [6.3376, 6.3376, 3.1688], [7.922, 7.922, 4.7532], [6.3376, 6.3376, 6.3376], [7.922, 7.922, 7.922], [6.3376, 6.3376, 9.5064], [7.922, 7.922, 11.0908], [6.3376, 9.5064, -0.0], [7.922, 11.0908, 1.5844], [6.3376, 9.5064, 3.1688], [7.922, 11.0908, 4.7532], [6.3376, 9.5064, 6.3376], [7.922, 11.0908, 7.922], [6.3376, 9.5064, 9.5064], [7.922, 11.0908, 11.0908], [9.5064, -0.0, -0.0], [11.0908, 1.5844, 1.5844], [9.5064, -0.0, 3.1688], [11.0908, 1.5844, 4.7532], [9.5064, -0.0, 6.3376], [11.0908, 1.5844, 7.922], [9.5064, -0.0, 9.5064], [11.0908, 1.5844, 11.0908], [9.5064, 3.1688, -0.0], [11.0908, 4.7532, 1.5844], [9.5064, 3.1688, 3.1688], [11.0908, 4.7532, 4.7532], [9.5064, 3.1688, 6.3376], [11.0908, 4.7532, 7.922], [9.5064, 3.1688, 9.5064], [11.0908, 4.7532, 11.0908], [9.5064, 6.3376, -0.0], [11.0908, 7.922, 1.5844], [9.5064, 6.3376, 3.1688], [11.0908, 7.922, 4.7532], [9.5064, 6.3376, 6.3376], [11.0908, 7.922, 7.922], [9.5064, 6.3376, 9.5064], [11.0908, 7.922, 11.0908], [9.5064, 9.5064, -0.0], [11.0908, 11.0908, 1.5844], [9.5064, 9.5064, 3.1688], [11.0908, 11.0908, 4.7532], [9.5064, 9.5064, 6.3376], [11.0908, 11.0908, 7.922], [9.5064, 9.5064, 9.5064], [11.0908, 11.0908, 11.0908]]}}, {"cell": "grain with one S", "site": "in place of one W, 13 neighbours at 2.49–3.24 Å and the next at 3.64", "energy_from_the_grain_eV": 0.0, "k_mesh": [6, 6, 6], "energy_eV": -1321359.973758886, "stress_GPa": [[0.2264, 0.0, -0.0], [0.0, 0.1886, -0.0], [-0.0, -0.0, 0.1886]], "total_site_moment_bohr_magnetons": 0.0, "start_made_by": "relaxation in the learned potential PET-OMat", "start_angstrom": {"symbols": ["S", "W", "W", "W", "W", "W", "W", "W", "W", "W", "W", "W", "W", "W", "W", "W", "W", "W", "W", "W", "W", "W", "W", "W", "W", "W", "W", "W", "W", "W", "W", "W", "W", "W", "W", "W", "W", "W", "W", "W", "W", "W", "W", "W", "W", "W", "W", "W", "W", "W", "W", "W", "W", "W", "W", "W", "W", "W", "W", "W", "W", "W", "W", "W", "W", "W", "W", "W", "W", "W", "W", "W", "W", "W", "W", "W", "W", "W", "W", "W", "W", "W", "W", "W", "W", "W", "W", "W", "W", "W", "W", "W", "W", "W", "W", "W", "W", "W", "W", "W", "W", "W", "W", "W", "W", "W", "W", "W", "W", "W", "W", "W", "W", "W", "W", "W", "W", "W", "W", "W", "W", "W", "W", "W", "W", "W", "W", "W"], "cell": [[12.6752, 0.0, 0.0], [0.0, 12.6752, 0.0], [0.0, 0.0, 12.6752]], "positions": [[0.416419, 0.001355, 0.004553], [1.562466, 1.570046, 1.573243], [-0.021101, 0.001355, 3.198605], [1.584075, 1.587949, 4.757768], [-0.002694, 0.001355, 6.342153], [1.584075, 1.587949, 7.926537], [-0.021101, 0.001355, 9.4857], [1.562466, 1.570046, 11.111062], [-0.021101, 3.195408, 0.004553], [1.584075, 4.754571, 1.591147], [-0.001517, 3.163862, 3.167059], [1.580073, 4.752706, 4.755903], [-0.003347, 3.170443, 6.342153], [1.580073, 4.752706, 7.928402], [-0.001517, 3.163862, 9.517246], [1.584075, 4.754571, 11.093159], [-0.002694, 6.338955, 0.004553], [1.584075, 7.92334, 1.591147], [-0.003347, 6.338955, 3.173641], [1.580073, 7.925205, 4.755903], [-0.001923, 6.338955, 6.342153], [1.580073, 7.925205, 7.928402], [-0.003347, 6.338955, 9.510665], [1.584075, 7.92334, 11.093159], [-0.021101, 9.482503, 0.004553], [1.562466, 11.107865, 1.573243], [-0.001517, 9.514049, 3.167059], [1.584075, 11.089962, 4.757768], [-0.003347, 9.507467, 6.342153], [1.584075, 11.089962, 7.926537], [-0.001517, 9.514049, 9.517246], [1.562466, 11.107865, 11.111062], [3.232304, 0.001355, 0.004553], [4.754178, 1.590124, 1.593321], [3.161075, 0.001355, 3.169558], [4.749733, 1.585122, 4.756615], [3.165337, 0.001355, 6.342153], [4.749733, 1.585122, 7.92769], [3.161075, 0.001355, 9.514748], [4.754178, 1.590124, 11.090984], [3.161075, 3.166361, 0.004553], [4.749733, 4.753418, 1.588319], [3.163276, 3.166503, 3.1697], [4.749794, 4.754466, 4.757663], [3.165073, 3.169627, 6.342153], [4.749794, 4.754466, 7.926643], [3.163276, 3.166503, 9.514605], [4.749733, 4.753418, 11.095987], [3.165337, 6.338955, 0.004553], [4.749733, 7.924493, 1.588319], [3.165073, 6.338955, 3.172824], [4.749794, 7.923445, 4.757663], [3.16655, 6.338955, 6.342153], [4.749794, 7.923445, 7.926643], [3.165073, 6.338955, 9.511481], [4.749733, 7.924493, 11.095987], [3.161075, 9.51155, 0.004553], [4.754178, 11.087787, 1.593321], [3.163276, 9.511408, 3.1697], [4.749733, 11.092789, 4.756615], [3.165073, 9.508284, 6.342153], [4.749733, 11.092789, 7.92769], [3.163276, 9.511408, 9.514605], [4.754178, 11.087787, 11.090984], [6.345855, 0.001355, 0.004553], [7.915936, 1.586036, 1.589233], [6.335232, 0.001355, 3.173888], [7.922017, 1.584869, 4.755317], [6.335329, 0.001355, 6.342153], [7.922017, 1.584869, 7.928988], [6.335232, 0.001355, 9.510418], [7.915936, 1.586036, 11.095072], [6.335232, 3.17069, 0.004553], [7.922017, 4.75212, 1.588066], [6.338008, 3.171277, 3.174474], [7.918911, 4.754607, 4.757805], [6.334283, 3.170002, 6.342153], [7.918911, 4.754607, 7.926501], [6.338008, 3.171277, 9.509832], [7.922017, 4.75212, 11.096239], [6.335329, 6.338955, 0.004553], [7.922017, 7.925791, 1.588066], [6.334283, 6.338955, 3.173199], [7.918911, 7.923303, 4.757805], [6.337151, 6.338955, 6.342153], [7.918911, 7.923303, 7.926501], [6.334283, 6.338955, 9.511106], [7.922017, 7.925791, 11.096239], [6.335232, 9.50722, 0.004553], [7.915936, 11.091875, 1.589233], [6.338008, 9.506634, 3.174474], [7.922017, 11.093042, 4.755317], [6.334283, 9.507909, 6.342153], [7.922017, 11.093042, 7.928988], [6.338008, 9.506634, 9.509832], [7.915936, 11.091875, 11.095072], [9.510252, 0.001355, 0.004553], [11.092905, 1.581164, 1.584361], [9.508174, 0.001355, 3.167203], [11.085256, 1.588271, 4.763956], [9.502336, 0.001355, 6.342153], [11.085256, 1.588271, 7.920349], [9.508174, 0.001355, 9.517103], [11.092905, 1.581164, 11.099944], [9.508174, 3.164006, 0.004553], [11.085256, 4.760759, 1.591468], [9.51361, 3.161223, 3.16442], [11.088361, 4.752873, 4.75607], [9.501821, 3.17154, 6.342153], [11.088361, 4.752873, 7.928235], [9.51361, 3.161223, 9.519885], [11.085256, 4.760759, 11.092837], [9.502336, 6.338955, 0.004553], [11.085256, 7.917152, 1.591468], [9.501821, 6.338955, 3.174737], [11.088361, 7.925038, 4.75607], [9.505007, 6.338955, 6.342153], [11.088361, 7.925038, 7.928235], [9.501821, 6.338955, 9.509568], [11.085256, 7.917152, 11.092837], [9.508174, 9.513905, 0.004553], [11.092905, 11.096747, 1.584361], [9.51361, 9.516688, 3.16442], [11.085256, 11.08964, 4.763956], [9.501821, 9.506371, 6.342153], [11.085256, 11.08964, 7.920349], [9.51361, 9.516688, 9.519885], [11.092905, 11.096747, 11.099944]]}, "relaxed_by_dft_angstrom": {"symbols": ["S", "W", "W", "W", "W", "W", "W", "W", "W", "W", "W", "W", "W", "W", "W", "W", "W", "W", "W", "W", "W", "W", "W", "W", "W", "W", "W", "W", "W", "W", "W", "W", "W", "W", "W", "W", "W", "W", "W", "W", "W", "W", "W", "W", "W", "W", "W", "W", "W", "W", "W", "W", "W", "W", "W", "W", "W", "W", "W", "W", "W", "W", "W", "W", "W", "W", "W", "W", "W", "W", "W", "W", "W", "W", "W", "W", "W", "W", "W", "W", "W", "W", "W", "W", "W", "W", "W", "W", "W", "W", "W", "W", "W", "W", "W", "W", "W", "W", "W", "W", "W", "W", "W", "W", "W", "W", "W", "W", "W", "W", "W", "W", "W", "W", "W", "W", "W", "W", "W", "W", "W", "W", "W", "W", "W", "W", "W", "W"], "cell": [[12.6752, 0.0, 0.0], [0.0, 12.6752, 0.0], [0.0, 0.0, 12.6752]], "positions": [[0.479, 0.001355, 0.004553], [1.573272, 1.579515, 1.582712], [-0.0291, 0.001355, 3.206915], [1.583629, 1.588521, 4.760324], [-0.001791, 0.001355, 6.342153], [1.583629, 1.588521, 7.923981], [-0.0291, 0.001355, 9.47739], [1.573272, 1.579515, 11.101593], [-0.0291, 3.203718, 0.004553], [1.583629, 4.757127, 1.591718], [-0.003929, 3.165108, 3.168305], [1.579094, 4.753912, 4.757109], [-0.004449, 3.172911, 6.342153], [1.579094, 4.753912, 7.927196], [-0.003929, 3.165108, 9.516], [1.583629, 4.757127, 11.092587], [-0.001791, 6.338955, 0.004553], [1.583629, 7.920784, 1.591718], [-0.004449, 6.338955, 3.176108], [1.579094, 7.923999, 4.757109], [-0.0028, 6.338955, 6.342153], [1.579094, 7.923999, 7.927196], [-0.004449, 6.338955, 9.508197], [1.583629, 7.920784, 11.092587], [-0.0291, 9.474193, 0.004553], [1.573272, 11.098396, 1.582712], [-0.003929, 9.512803, 3.168305], [1.583629, 11.08939, 4.760324], [-0.004449, 9.505, 6.342153], [1.583629, 11.08939, 7.923981], [-0.003929, 9.512803, 9.516], [1.573272, 11.098396, 11.101593], [3.223534, 0.001355, 0.004553], [4.755253, 1.589109, 1.592306], [3.15826, 0.001355, 3.172368], [4.749677, 1.585148, 4.757558], [3.167694, 0.001355, 6.342153], [4.749677, 1.585148, 7.926748], [3.15826, 0.001355, 9.511938], [4.755253, 1.589109, 11.092], [3.15826, 3.16917, 0.004553], [4.749677, 4.75436, 1.588346], [3.163762, 3.167668, 3.170865], [4.751075, 4.75483, 4.758028], [3.165271, 3.170792, 6.342153], [4.751075, 4.75483, 7.926278], [3.163762, 3.167668, 9.51344], [4.749677, 4.75436, 11.09596], [3.167694, 6.338955, 0.004553], [4.749677, 7.92355, 1.588346], [3.165271, 6.338955, 3.17399], [4.751075, 7.92308, 4.758028], [3.170315, 6.338955, 6.342153], [4.751075, 7.92308, 7.926278], [3.165271, 6.338955, 9.510316], [4.749677, 7.92355, 11.09596], [3.15826, 9.50874, 0.004553], [4.755253, 11.088802, 1.592306], [3.163762, 9.510243, 3.170865], [4.749677, 11.092763, 4.757558], [3.165271, 9.507118, 6.342153], [4.749677, 11.092763, 7.926748], [3.163762, 9.510243, 9.51344], [4.755253, 11.088802, 11.092], [6.342696, 0.001355, 0.004553], [7.914567, 1.584383, 1.58758], [6.333014, 0.001355, 3.174773], [7.920604, 1.58398, 4.755426], [6.334834, 0.001355, 6.342153], [7.920604, 1.58398, 7.92888], [6.333014, 0.001355, 9.509533], [7.914567, 1.584383, 11.096725], [6.333014, 3.171575, 0.004553], [7.920604, 4.752228, 1.587177], [6.3378, 3.170833, 3.17403], [7.919784, 4.754723, 4.75792], [6.333137, 3.172232, 6.342153], [7.919784, 4.754723, 7.926385], [6.3378, 3.170833, 9.510275], [7.920604, 4.752228, 11.097128], [6.334834, 6.338955, 0.004553], [7.920604, 7.925683, 1.587177], [6.333137, 6.338955, 3.175429], [7.919784, 7.923188, 4.75792], [6.338112, 6.338955, 6.342153], [7.919784, 7.923188, 7.926385], [6.333137, 6.338955, 9.508876], [7.920604, 7.925683, 11.097128], [6.333014, 9.506336, 0.004553], [7.914567, 11.093528, 1.58758], [6.3378, 9.507078, 3.17403], [7.920604, 11.093931, 4.755426], [6.333137, 9.505679, 6.342153], [7.920604, 11.093931, 7.92888], [6.3378, 9.507078, 9.510275], [7.914567, 11.093528, 11.096725], [9.516698, 0.001355, 0.004553], [11.091287, 1.591456, 1.594654], [9.505724, 0.001355, 3.167493], [11.085701, 1.587501, 4.767672], [9.499908, 0.001355, 6.342153], [11.085701, 1.587501, 7.916634], [9.505724, 0.001355, 9.516812], [11.091287, 1.591456, 11.089652], [9.505724, 3.164296, 0.004553], [11.085701, 4.764474, 1.590699], [9.514356, 3.16009, 3.163287], [11.087593, 4.75341, 4.756607], [9.499789, 3.17233, 6.342153], [11.087593, 4.75341, 7.927698], [9.514356, 3.16009, 9.521018], [11.085701, 4.764474, 11.093607], [9.499908, 6.338955, 0.004553], [11.085701, 7.913437, 1.590699], [9.499789, 6.338955, 3.175528], [11.087593, 7.924501, 4.756607], [9.501754, 6.338955, 6.342153], [11.087593, 7.924501, 7.927698], [9.499789, 6.338955, 9.508778], [11.085701, 7.913437, 11.093607], [9.505724, 9.513615, 0.004553], [11.091287, 11.086454, 1.594654], [9.514356, 9.517821, 3.163287], [11.085701, 11.090409, 4.767672], [9.499789, 9.50558, 6.342153], [11.085701, 11.090409, 7.916634], [9.514356, 9.517821, 9.521018], [11.091287, 11.086454, 11.089652]]}}, {"cell": "clean Σ3(111) tilt boundary", "k_mesh": [5, 5, 2], "energy_eV": -998118.0298213629, "stress_GPa": [[3.2011, 0.0045, -0.0], [0.0045, 3.2063, 0.0], [-0.0, 0.0, 0.6049]], "total_site_moment_bohr_magnetons": 0.0, "start_made_by": "relaxation in the learned potential PET-OMat", "start_angstrom": {"symbols": ["W", "W", "W", "W", "W", "W", "W", "W", "W", "W", "W", "W", "W", "W", "W", "W", "W", "W", "W", "W", "W", "W", "W", "W", "W", "W", "W", "W", "W", "W", "W", "W", "W", "W", "W", "W", "W", "W", "W", "W", "W", "W", "W", "W", "W", "W", "W", "W", "W", "W", "W", "W", "W", "W", "W", "W", "W", "W", "W", "W", "W", "W", "W", "W", "W", "W", "W", "W", "W", "W", "W", "W", "W", "W", "W", "W", "W", "W", "W", "W", "W", "W", "W", "W", "W", "W", "W", "W", "W", "W", "W", "W", "W", "W", "W", "W"], "cell": [[8.96272, -0.0, -0.0], [4.48136, 7.761943, -0.0], [-2.24068, 1.293657, 22.683283]], "positions": [[3.373783, 1.951391, 17.48035], [5.614534, 3.245007, 18.725477], [7.855053, 4.538757, 19.48855], [3.374066, 1.951228, 20.377689], [5.614447, 3.245057, 21.345914], [7.854928, 4.538829, 22.229298], [1.132801, 0.657908, 0.478503], [3.373283, 1.95168, 1.361887], [5.613664, 3.245509, 2.330112], [1.132676, 0.65798, 3.219251], [3.373195, 1.95173, 3.982324], [5.613946, 3.245346, 5.227451], [5.614208, 3.245195, 16.236951], [3.373164, 4.539063, 15.473301], [3.37325, 1.951699, 14.583852], [5.613972, 3.245331, 13.614098], [3.37338, 4.538938, 12.741907], [3.373524, 1.95154, 11.819066], [5.614205, 3.245197, 10.888735], [1.132989, 0.657799, 9.965894], [3.373757, 1.951406, 9.093703], [5.614479, 3.245039, 8.123949], [1.133206, 0.657674, 7.2345], [3.373521, 1.951542, 6.47085], [5.614463, 5.832362, 17.48035], [7.855214, 7.125979, 18.725477], [10.095733, 8.419729, 19.48855], [5.614745, 5.832199, 20.377689], [7.855127, 7.126029, 21.345914], [10.095608, 8.419801, 22.229298], [3.373481, 4.538879, 0.478503], [5.613963, 5.832651, 1.361887], [7.854344, 7.126481, 2.330112], [3.373356, 4.538952, 3.219251], [5.613875, 5.832702, 3.982324], [7.854626, 7.126318, 5.227451], [7.854888, 7.126167, 16.236951], [5.613844, 8.420034, 15.473301], [5.61393, 5.83267, 14.583852], [7.854652, 7.126303, 13.614098], [5.61406, 8.419909, 12.741907], [5.614204, 5.832512, 11.819066], [7.854885, 7.126169, 10.888735], [3.373669, 4.538771, 9.965894], [5.614437, 5.832377, 9.093703], [7.855159, 7.12601, 8.123949], [3.373886, 4.538646, 7.2345], [5.614201, 5.832514, 6.47085], [-1.107577, 1.951391, 17.48035], [1.133174, 3.245007, 18.725477], [3.373693, 4.538757, 19.48855], [-1.107294, 1.951228, 20.377689], [1.133087, 3.245057, 21.345914], [3.373568, 4.538829, 22.229298], [5.614161, 0.657908, 0.478503], [7.854642, 1.95168, 1.361887], [10.095024, 3.245509, 2.330112], [5.614036, 0.65798, 3.219251], [7.854555, 1.95173, 3.982324], [10.095306, 3.245346, 5.227451], [1.132848, 3.245195, 16.236951], [7.854524, 4.539063, 15.473301], [7.85461, 1.951699, 14.583852], [1.132612, 3.245331, 13.614098], [7.85474, 4.538938, 12.741907], [7.854884, 1.95154, 11.819066], [1.132845, 3.245197, 10.888735], [5.614349, 0.657799, 9.965894], [7.855117, 1.951406, 9.093703], [1.133119, 3.245039, 8.123949], [5.614566, 0.657674, 7.2345], [7.854881, 1.951542, 6.47085], [1.133103, 5.832362, 17.48035], [3.373854, 7.125979, 18.725477], [5.614373, 8.419729, 19.48855], [1.133386, 5.832199, 20.377689], [3.373767, 7.126029, 21.345914], [5.614248, 8.419801, 22.229298], [7.854841, 4.538879, 0.478503], [10.095322, 5.832651, 1.361887], [12.335704, 7.126481, 2.330112], [7.854716, 4.538952, 3.219251], [10.095235, 5.832702, 3.982324], [12.335986, 7.126318, 5.227451], [3.373528, 7.126167, 16.236951], [10.095204, 8.420034, 15.473301], [10.09529, 5.83267, 14.583852], [3.373292, 7.126303, 13.614098], [10.09542, 8.419909, 12.741907], [10.095564, 5.832512, 11.819066], [3.373525, 7.126169, 10.888735], [7.855029, 4.538771, 9.965894], [10.095797, 5.832377, 9.093703], [3.373799, 7.12601, 8.123949], [7.855245, 4.538646, 7.2345], [10.095561, 5.832514, 6.47085]]}, "relaxed_by_dft_angstrom": {"symbols": ["W", "W", "W", "W", "W", "W", "W", "W", "W", "W", "W", "W", "W", "W", "W", "W", "W", "W", "W", "W", "W", "W", "W", "W", "W", "W", "W", "W", "W", "W", "W", "W", "W", "W", "W", "W", "W", "W", "W", "W", "W", "W", "W", "W", "W", "W", "W", "W", "W", "W", "W", "W", "W", "W", "W", "W", "W", "W", "W", "W", "W", "W", "W", "W", "W", "W", "W", "W", "W", "W", "W", "W", "W", "W", "W", "W", "W", "W", "W", "W", "W", "W", "W", "W", "W", "W", "W", "W", "W", "W", "W", "W", "W", "W", "W", "W"], "cell": [[8.96272, 0.0, 0.0], [4.48136, 7.761943, 0.0], [-2.24068, 1.293657, 22.683283]], "positions": [[3.37345, 1.951583, 17.48807], [5.614173, 3.245215, 18.728719], [7.8549, 4.538845, 19.471028], [3.373553, 1.951524, 20.388191], [5.614162, 3.245222, 21.335154], [7.854886, 4.538853, 22.244527], [1.132843, 0.657884, 0.463274], [3.373567, 1.951516, 1.372647], [5.614177, 3.245213, 2.31961], [1.132829, 0.657892, 3.236773], [3.373556, 1.951522, 3.979082], [5.61428, 3.245154, 5.219731], [5.614155, 3.245226, 16.237531], [3.373458, 4.538893, 15.479676], [3.373469, 1.951572, 14.577424], [5.614112, 3.245251, 13.626086], [3.373487, 4.538876, 12.730171], [3.373558, 1.951521, 11.828872], [5.614171, 3.245217, 10.878929], [1.132883, 0.657861, 9.97763], [3.373617, 1.951486, 9.081715], [5.614261, 3.245165, 8.130377], [1.132911, 0.657844, 7.228125], [3.373575, 1.951511, 6.47027], [5.61413, 5.832555, 17.48807], [7.854853, 7.126187, 18.728719], [10.09558, 8.419817, 19.471028], [5.614233, 5.832495, 20.388191], [7.854842, 7.126193, 21.335154], [10.095566, 8.419825, 22.244527], [3.373523, 4.538855, 0.463274], [5.614247, 5.832487, 1.372647], [7.854857, 7.126185, 2.31961], [3.373509, 4.538863, 3.236773], [5.614236, 5.832494, 3.979082], [7.85496, 7.126125, 5.219731], [7.854835, 7.126198, 16.237531], [5.614138, 8.419864, 15.479676], [5.614149, 5.832544, 14.577424], [7.854792, 7.126222, 13.626086], [5.614167, 8.419848, 12.730171], [5.614238, 5.832492, 11.828872], [7.854851, 7.126188, 10.878929], [3.373563, 4.538832, 9.97763], [5.614297, 5.832458, 9.081715], [7.854941, 7.126136, 8.130377], [3.373591, 4.538816, 7.228125], [5.614255, 5.832483, 6.47027], [-1.10791, 1.951583, 17.48807], [1.132813, 3.245215, 18.728719], [3.37354, 4.538845, 19.471028], [-1.107807, 1.951524, 20.388191], [1.132802, 3.245222, 21.335154], [3.373526, 4.538853, 22.244527], [5.614203, 0.657884, 0.463274], [7.854927, 1.951516, 1.372647], [10.095537, 3.245213, 2.31961], [5.614189, 0.657892, 3.236773], [7.854916, 1.951522, 3.979082], [10.09564, 3.245154, 5.219731], [1.132795, 3.245226, 16.237531], [7.854818, 4.538893, 15.479676], [7.854829, 1.951572, 14.577424], [1.132752, 3.245251, 13.626086], [7.854847, 4.538876, 12.730171], [7.854918, 1.951521, 11.828872], [1.132811, 3.245217, 10.878929], [5.614243, 0.657861, 9.97763], [7.854977, 1.951486, 9.081715], [1.132901, 3.245165, 8.130377], [5.614271, 0.657844, 7.228125], [7.854935, 1.951511, 6.47027], [1.13277, 5.832555, 17.48807], [3.373493, 7.126187, 18.728719], [5.61422, 8.419817, 19.471028], [1.132873, 5.832495, 20.388191], [3.373482, 7.126193, 21.335154], [5.614206, 8.419825, 22.244527], [7.854883, 4.538855, 0.463274], [10.095607, 5.832487, 1.372647], [12.336217, 7.126185, 2.31961], [7.854869, 4.538863, 3.236773], [10.095596, 5.832494, 3.979082], [12.33632, 7.126125, 5.219731], [3.373475, 7.126198, 16.237531], [10.095498, 8.419864, 15.479676], [10.095509, 5.832544, 14.577424], [3.373432, 7.126222, 13.626086], [10.095527, 8.419848, 12.730171], [10.095598, 5.832492, 11.828872], [3.373491, 7.126188, 10.878929], [7.854923, 4.538832, 9.97763], [10.095657, 5.832458, 9.081715], [3.373581, 7.126136, 8.130377], [7.854951, 4.538816, 7.228125], [10.095615, 5.832483, 6.47027]]}}, {"cell": "Σ3(111) tilt boundary with one S", "site": "interstitial, 6 neighbours at 2.24–2.46 Å and the next at 3.16", "energy_from_the_grain_eV": -3.087, "k_mesh": [5, 5, 2], "energy_eV": -999024.3547033857, "stress_GPa": [[1.572, 0.0451, -0.0017], [0.0451, 1.6241, 0.001], [-0.0017, 0.001, -1.8537]], "total_site_moment_bohr_magnetons": 0.0, "start_made_by": "relaxation in the learned potential PET-OMat", "start_angstrom": {"symbols": ["W", "W", "W", "W", "W", "W", "W", "W", "W", "W", "W", "W", "W", "W", "W", "W", "W", "W", "W", "W", "W", "W", "W", "W", "W", "W", "W", "W", "W", "W", "W", "W", "W", "W", "W", "W", "W", "W", "W", "W", "W", "W", "W", "W", "W", "W", "W", "W", "W", "W", "W", "W", "W", "W", "W", "W", "W", "W", "W", "W", "W", "W", "W", "W", "W", "W", "W", "W", "W", "W", "W", "W", "W", "W", "W", "W", "W", "W", "W", "W", "W", "W", "W", "W", "W", "W", "W", "W", "W", "W", "W", "W", "W", "W", "W", "W", "S"], "cell": [[8.96272, 0.0, 0.0], [4.48136, 7.761943, 0.0], [-2.24068, 1.293657, 22.683283]], "positions": [[3.363163, 1.947579, 17.503692], [5.602791, 3.241959, 18.740101], [7.842014, 4.53514, 19.470687], [3.361811, 1.948181, 20.387255], [5.602086, 3.242368, 21.334317], [7.84015, 4.533984, 22.231487], [1.12027, 0.655316, 0.453993], [3.362175, 1.945499, 1.354875], [5.616039, 3.234311, 2.299019], [1.117083, 0.657157, 3.2317], [3.372624, 1.916669, 3.980542], [5.613638, 3.235698, 5.239651], [5.604453, 3.241001, 16.259171], [3.363302, 4.53493, 15.51466], [3.363516, 1.947789, 14.61213], [5.604744, 3.240833, 13.661498], [3.363713, 4.534693, 12.776083], [3.363815, 1.94181, 11.874134], [5.609059, 3.238341, 10.930692], [1.122307, 0.65414, 10.024524], [3.364137, 1.944363, 9.138876], [5.616943, 3.233791, 8.191525], [1.118124, 0.656554, 7.270893], [3.373627, 1.916443, 6.508124], [5.603943, 5.828725, 17.503692], [7.842653, 7.123404, 18.73839], [10.083836, 8.418089, 19.470687], [5.602748, 5.829596, 20.387255], [7.837608, 7.126316, 21.330817], [10.083904, 8.420281, 22.231487], [3.364958, 4.533974, 0.394221], [5.605252, 5.830621, 1.354875], [7.831873, 7.129628, 2.314606], [3.392176, 4.518259, 3.102285], [5.635443, 5.835988, 3.980542], [7.822279, 7.135167, 5.237815], [7.844376, 7.122409, 16.256972], [5.603687, 8.416072, 15.509545], [5.603938, 5.828315, 14.61213], [7.844828, 7.122148, 13.659384], [5.604865, 8.415392, 12.768523], [5.609267, 5.831046, 11.874134], [7.84497, 7.122066, 10.91986], [3.36698, 4.532806, 10.08292], [5.607215, 5.82949, 9.138876], [7.833684, 7.128582, 8.173707], [3.395245, 4.516487, 7.399003], [5.636141, 5.835232, 6.508124], [-1.118466, 1.94785, 17.503657], [1.121182, 3.24134, 18.739051], [3.362745, 4.535251, 19.470111], [-1.119094, 1.948214, 20.388319], [1.120925, 3.235689, 21.331105], [3.365987, 4.533379, 22.229925], [5.601561, 0.655285, 0.455279], [7.843154, 1.948486, 1.368814], [10.072621, 3.235037, 2.29046], [5.600058, 0.661699, 3.232753], [7.836771, 1.952171, 3.987761], [10.050329, 3.153874, 5.237037], [1.121559, 3.241063, 16.258369], [7.844292, 4.534754, 15.509448], [7.845049, 1.947391, 14.610691], [1.122245, 3.240607, 13.660649], [7.84514, 4.534922, 12.769396], [7.845155, 1.947332, 11.870548], [1.11979, 3.238991, 10.928439], [5.603235, 0.654159, 10.023703], [7.844984, 1.947429, 9.123995], [1.112052, 3.234653, 8.198711], [5.601182, 0.660685, 7.270751], [7.836873, 1.952112, 6.501205], [1.121991, 5.828952, 17.500484], [3.362523, 7.123457, 18.739051], [5.60235, 8.416843, 19.471463], [1.121063, 5.829487, 20.378787], [3.36729, 7.126505, 21.331105], [5.602399, 8.416815, 22.241355], [7.842302, 4.536363, 0.455279], [10.082495, 5.830231, 1.353633], [12.325061, 7.136379, 2.29046], [7.835997, 4.534458, 3.232753], [10.004731, 5.875128, 3.944956], [12.384205, 7.196266, 5.237037], [3.362953, 7.12327, 16.258369], [10.08531, 8.41631, 15.509448], [10.085882, 5.828276, 14.611478], [3.363691, 7.122904, 13.660649], [10.085588, 8.415492, 12.769396], [10.081485, 5.830814, 11.874524], [3.363862, 7.125838, 10.928439], [7.844115, 4.535477, 10.023703], [10.084547, 5.829046, 9.140191], [3.363751, 7.134708, 8.198711], [7.837435, 4.533991, 7.270751], [10.008043, 5.873216, 6.544785], [2.838795, 4.837754, 5.245006]]}, "relaxed_by_dft_angstrom": {"symbols": ["W", "W", "W", "W", "W", "W", "W", "W", "W", "W", "W", "W", "W", "W", "W", "W", "W", "W", "W", "W", "W", "W", "W", "W", "W", "W", "W", "W", "W", "W", "W", "W", "W", "W", "W", "W", "W", "W", "W", "W", "W", "W", "W", "W", "W", "W", "W", "W", "W", "W", "W", "W", "W", "W", "W", "W", "W", "W", "W", "W", "W", "W", "W", "W", "W", "W", "W", "W", "W", "W", "W", "W", "W", "W", "W", "W", "W", "W", "W", "W", "W", "W", "W", "W", "W", "W", "W", "W", "W", "W", "W", "W", "W", "W", "W", "W", "S"], "cell": [[8.96272, 0.0, 0.0], [4.48136, 7.761943, 0.0], [-2.24068, 1.293657, 22.683283]], "positions": [[3.363605, 1.947221, 17.502281], [5.603548, 3.241523, 18.738943], [7.84454, 4.532489, 19.470476], [3.363417, 1.945709, 20.381593], [5.605229, 3.240553, 21.337247], [7.843144, 4.532112, 22.226387], [1.122991, 0.653745, 0.455638], [3.365273, 1.95289, 1.354267], [5.622075, 3.230827, 2.293204], [1.121115, 0.654828, 3.22049], [3.376549, 1.910723, 3.98354], [5.58118, 3.254438, 5.242708], [5.605044, 3.24066, 16.260602], [3.362066, 4.535643, 15.524028], [3.361876, 1.948768, 14.61784], [5.603073, 3.241797, 13.662922], [3.362299, 4.535509, 12.781557], [3.362627, 1.944038, 11.871885], [5.608636, 3.238585, 10.933062], [1.121374, 0.654679, 10.025291], [3.36224, 1.953749, 9.138442], [5.619825, 3.232125, 8.197914], [1.119012, 0.656042, 7.276143], [3.374541, 1.911548, 6.50465], [5.604475, 5.828521, 17.502281], [7.845618, 7.121692, 18.729139], [10.087395, 8.417227, 19.470476], [5.605691, 5.82944, 20.381593], [7.84186, 7.123862, 21.327328], [10.087023, 8.418625, 22.226387], [3.367364, 4.532585, 0.40064], [5.6004, 5.824243, 1.354267], [7.83825, 7.125946, 2.301596], [3.396476, 4.515777, 3.10025], [5.642556, 5.835561, 3.98354], [7.818697, 7.137235, 5.241662], [7.843018, 7.123193, 16.253331], [5.602508, 8.416752, 15.516184], [5.602271, 5.829246, 14.61784], [7.842347, 7.123581, 13.659575], [5.603796, 8.416009, 12.773055], [5.606743, 5.83096, 11.871885], [7.843591, 7.122863, 10.923086], [3.365035, 4.53393, 10.078968], [5.598139, 5.82644, 9.138442], [7.836074, 7.127202, 8.18861], [3.395971, 4.516069, 7.391966], [5.640837, 5.836888, 6.50465], [-1.119415, 1.948399, 17.500353], [1.124575, 3.240306, 18.733159], [3.365272, 4.533792, 19.471447], [-1.116036, 1.946448, 20.380777], [1.123898, 3.235858, 21.331838], [3.369141, 4.531558, 22.226545], [5.60335, 0.651444, 0.456162], [7.842948, 1.948605, 1.365489], [10.069426, 3.233368, 2.292471], [5.602721, 0.658521, 3.228027], [7.844964, 1.947441, 3.994806], [10.048496, 3.17548, 5.239432], [1.118556, 3.240967, 16.258237], [7.843624, 4.53605, 15.513212], [7.843279, 1.948414, 14.613481], [1.121419, 3.240379, 13.661245], [7.843539, 4.536856, 12.774254], [7.844005, 1.947995, 11.868626], [1.11798, 3.239979, 10.933083], [5.600461, 0.6526, 10.02419], [7.841973, 1.949168, 9.130092], [1.104886, 3.23427, 8.197833], [5.599609, 0.658419, 7.272833], [7.840313, 1.950126, 6.499662], [1.120055, 5.830069, 17.500825], [3.365116, 7.121036, 18.733159], [5.605045, 8.415288, 19.466788], [1.123087, 5.828318, 20.370717], [3.36863, 7.123846, 21.331838], [5.604181, 8.415786, 22.235847], [7.846524, 4.536734, 0.456162], [10.092066, 5.824705, 1.349218], [12.32491, 7.13998, 2.292471], [7.84008, 4.533741, 3.228027], [9.999847, 5.877947, 3.948185], [12.364577, 7.18705, 5.239432], [3.361533, 7.125918, 16.258237], [10.083853, 8.41624, 15.513212], [10.084836, 5.828879, 14.617708], [3.363474, 7.123732, 13.661245], [10.083112, 8.41591, 12.774254], [10.080228, 5.83154, 11.875908], [3.362102, 7.126911, 10.933083], [7.844078, 4.538658, 10.02419], [10.091456, 5.825057, 9.142948], [3.360499, 7.141106, 8.197833], [7.838613, 4.536487, 7.272833], [9.998377, 5.878796, 6.538333], [2.84397, 4.834766, 5.243906]]}}, {"cell": "Σ3(111) tilt boundary with one S", "site": "interstitial, 9 neighbours at 2.25–2.86 Å and the next at 3.42", "energy_from_the_grain_eV": -3.01, "k_mesh": [5, 5, 2], "energy_eV": -999024.2769175783, "stress_GPa": [[1.5126, 0.4594, -0.0416], [0.4594, 2.0431, 0.024], [-0.0416, 0.024, -1.8676]], "total_site_moment_bohr_magnetons": 0.0, "start_made_by": "relaxation in the learned potential PET-OMat", "start_angstrom": {"symbols": ["W", "W", "W", "W", "W", "W", "W", "W", "W", "W", "W", "W", "W", "W", "W", "W", "W", "W", "W", "W", "W", "W", "W", "W", "W", "W", "W", "W", "W", "W", "W", "W", "W", "W", "W", "W", "W", "W", "W", "W", "W", "W", "W", "W", "W", "W", "W", "W", "W", "W", "W", "W", "W", "W", "W", "W", "W", "W", "W", "W", "W", "W", "W", "W", "W", "W", "W", "W", "W", "W", "W", "W", "W", "W", "W", "W", "W", "W", "W", "W", "W", "W", "W", "W", "W", "W", "W", "W", "W", "W", "W", "W", "W", "W", "W", "W", "S"], "cell": [[8.96272, 0.0, 0.0], [4.48136, 7.761943, 0.0], [-2.24068, 1.293657, 22.683283]], "positions": [[3.382498, 1.955977, 17.474029], [5.627603, 3.247424, 18.709824], [7.867363, 4.539958, 19.440832], [3.387509, 1.952959, 20.359297], [5.628632, 3.246831, 21.304177], [7.865835, 4.537931, 22.20101], [1.151628, 0.657001, 0.428895], [3.389974, 1.957562, 1.331456], [5.645002, 3.237379, 2.247867], [1.179096, 0.641143, 3.209566], [3.414495, 1.945211, 3.939523], [5.930518, 3.072537, 5.197716], [5.618041, 3.252946, 16.228408], [3.376622, 4.547029, 15.484584], [3.376366, 1.959825, 14.581184], [5.61743, 3.253299, 13.630528], [3.376241, 4.54725, 12.747708], [3.376502, 1.954678, 11.841352], [5.620083, 3.251766, 10.897507], [1.139373, 0.664077, 9.989696], [3.376946, 1.965399, 9.102194], [5.630058, 3.246008, 8.178893], [1.168997, 0.646972, 7.232043], [3.403844, 1.958615, 6.490292], [5.623476, 5.837467, 17.474029], [7.867547, 7.128821, 18.708032], [10.109476, 8.423411, 19.440832], [5.628597, 5.834636, 20.359297], [7.862889, 7.13151, 21.300472], [10.110467, 8.425748, 22.20101], [3.383083, 4.543299, 0.359571], [5.625842, 5.8302, 1.331456], [7.869628, 7.12762, 2.298017], [3.319994, 4.579722, 3.069384], [5.648799, 5.81514, 3.939523], [7.85814, 7.134252, 5.206481], [7.857951, 7.134361, 16.226534], [5.617062, 8.428139, 15.479158], [5.617078, 5.840853, 14.581184], [7.857311, 7.13473, 13.627873], [5.617256, 8.428028, 12.737836], [5.621604, 5.843309, 11.841352], [7.855289, 7.135898, 10.886014], [3.369904, 4.550908, 10.059484], [5.612541, 5.837563, 9.102194], [7.856118, 7.13542, 8.129418], [3.297412, 4.592761, 7.382029], [5.631865, 5.817662, 6.490292], [-1.099006, 1.956405, 17.473972], [1.146699, 3.245941, 18.710803], [3.388363, 4.54025, 19.441298], [-1.093095, 1.952994, 20.359247], [1.147609, 3.240349, 21.304391], [3.39156, 4.538403, 22.202155], [5.629388, 0.657212, 0.425944], [7.87718, 1.948631, 1.334827], [10.104064, 3.239119, 2.268324], [5.64493, 0.666835, 3.204203], [7.944181, 1.909948, 3.950443], [10.094273, 3.268109, 5.208413], [1.135117, 3.252834, 16.229507], [7.857622, 4.546952, 15.479087], [7.857631, 1.959917, 14.580428], [1.134755, 3.252911, 13.631157], [7.857195, 4.547955, 12.737772], [7.857324, 1.960095, 11.840474], [1.130655, 3.251363, 10.899805], [5.616033, 0.664889, 9.992382], [7.864365, 1.956029, 9.0981], [1.126665, 3.245967, 8.162741], [5.632436, 0.675594, 7.236803], [7.9334, 1.916173, 6.479537], [1.141442, 5.837511, 17.470864], [3.388435, 7.128743, 18.710803], [5.627945, 8.421855, 19.443743], [1.147287, 5.834136, 20.348053], [3.393734, 7.130751, 21.304391], [5.62761, 8.422049, 22.215871], [7.871686, 4.540985, 0.425944], [10.098464, 5.840801, 1.324639], [12.354385, 7.136792, 2.268324], [7.871123, 4.522714, 3.204203], [10.071219, 5.856531, 3.954639], [12.324385, 7.130776, 5.208413], [3.376675, 7.135327, 16.229507], [10.098549, 8.428351, 15.479087], [10.098522, 5.840768, 14.581693], [3.376428, 7.135602, 13.631157], [10.097467, 8.428219, 12.737772], [10.092653, 5.844156, 11.845001], [3.375718, 7.139927, 10.899805], [7.858359, 4.548712, 9.992382], [10.083757, 5.849292, 9.109996], [3.378397, 7.146081, 8.162741], [7.857289, 4.529153, 7.236803], [10.057809, 5.864273, 6.472366], [3.926952, 4.229296, 5.224584]]}, "relaxed_by_dft_angstrom": {"symbols": ["W", "W", "W", "W", "W", "W", "W", "W", "W", "W", "W", "W", "W", "W", "W", "W", "W", "W", "W", "W", "W", "W", "W", "W", "W", "W", "W", "W", "W", "W", "W", "W", "W", "W", "W", "W", "W", "W", "W", "W", "W", "W", "W", "W", "W", "W", "W", "W", "W", "W", "W", "W", "W", "W", "W", "W", "W", "W", "W", "W", "W", "W", "W", "W", "W", "W", "W", "W", "W", "W", "W", "W", "W", "W", "W", "W", "W", "W", "W", "W", "W", "W", "W", "W", "W", "W", "W", "W", "W", "W", "W", "W", "W", "W", "W", "W", "S"], "cell": [[8.96272, 0.0, 0.0], [4.48136, 7.761943, 0.0], [-2.24068, 1.293657, 22.683283]], "positions": [[3.382546, 1.956152, 17.47158], [5.627399, 3.247543, 18.710703], [7.865342, 4.541299, 19.440412], [3.385044, 1.953868, 20.353789], [5.625744, 3.248498, 21.307692], [7.863632, 4.539304, 22.19579], [1.149933, 0.65798, 0.427912], [3.388572, 1.963618, 1.32536], [5.651628, 3.233554, 2.251031], [1.172845, 0.644751, 3.20048], [3.401912, 1.930615, 3.940141], [5.870134, 3.107399, 5.204638], [5.619704, 3.251985, 16.233097], [3.377259, 4.546662, 15.494158], [3.377755, 1.959336, 14.586896], [5.619337, 3.252197, 13.634516], [3.378462, 4.545967, 12.754129], [3.378534, 1.952889, 11.843544], [5.62183, 3.250758, 10.903689], [1.143632, 0.661618, 9.991687], [3.381976, 1.968763, 9.107926], [5.645059, 3.237347, 8.179334], [1.168645, 0.647177, 7.238484], [3.399872, 1.932492, 6.487507], [5.623349, 5.837337, 17.47158], [7.866206, 7.129595, 18.701569], [10.107305, 8.424491, 19.440412], [5.626576, 5.836316, 20.353789], [7.863121, 7.131376, 21.300152], [10.108177, 8.42697, 22.19579], [3.381795, 4.544043, 0.35996], [5.619896, 5.828386, 1.32536], [7.864223, 7.13074, 2.28118], [3.327083, 4.57563, 3.049743], [5.655149, 5.833334, 3.940141], [7.871723, 7.12641, 5.211587], [7.859253, 7.133609, 16.225127], [5.61917, 8.426922, 15.482948], [5.618196, 5.839894, 14.586896], [7.859339, 7.13356, 13.630726], [5.619044, 8.426995, 12.744202], [5.62417, 5.842443, 11.843544], [7.85867, 7.133946, 10.891266], [3.3747, 4.548139, 10.060299], [5.612143, 5.831525, 9.107926], [7.85881, 7.133866, 8.148174], [3.321262, 4.578991, 7.383607], [5.652503, 5.834162, 6.487507], [-1.098716, 1.956238, 17.472061], [1.145703, 3.246845, 18.702294], [3.38861, 4.540108, 19.439747], [-1.094462, 1.953782, 20.351929], [1.145892, 3.241805, 21.300222], [3.387362, 4.540828, 22.197], [5.628284, 0.657432, 0.426989], [7.877002, 1.948734, 1.331777], [10.095259, 3.237601, 2.263209], [5.638022, 0.668905, 3.199974], [7.925277, 1.920862, 3.961544], [10.142763, 3.271784, 5.211408], [1.13521, 3.250872, 16.22726], [7.858966, 4.54625, 15.486425], [7.858136, 1.959626, 14.584016], [1.136279, 3.2526, 13.631214], [7.858631, 4.547663, 12.742383], [7.858213, 1.959581, 11.839413], [1.1328, 3.249783, 10.903598], [5.620876, 0.66135, 9.99337], [7.869609, 1.953002, 9.104881], [1.126907, 3.240746, 8.167049], [5.633001, 0.671633, 7.239083], [7.92033, 1.923718, 6.474672], [1.14077, 5.837899, 17.472245], [3.387155, 7.129154, 18.702294], [5.626576, 8.422646, 19.436916], [1.146688, 5.834482, 20.337996], [3.391614, 7.13151, 21.300222], [5.626435, 8.422728, 22.207765], [7.870943, 4.541831, 0.426989], [10.103362, 5.837973, 1.322846], [12.351299, 7.145176, 2.263209], [7.865876, 4.527661, 3.199974], [10.064024, 5.860685, 3.955626], [12.345447, 7.086945, 5.211408], [3.378421, 7.136227, 16.22726], [10.099829, 8.427538, 15.486425], [10.098781, 5.840617, 14.586688], [3.377459, 7.134437, 13.631214], [10.098437, 8.427122, 12.742383], [10.096081, 5.842177, 11.843186], [3.378159, 7.138859, 10.903598], [7.863846, 4.546288, 9.99337], [10.096602, 5.841876, 9.109848], [3.383039, 7.148481, 8.167049], [7.861003, 4.530646, 7.239083], [10.06059, 5.862667, 6.47221], [3.854573, 4.271084, 5.215345]]}}, {"cell": "Σ3(111) tilt boundary with one S", "site": "in place of one W, 0.6 Å from site 1, with like sites only 2.49 Å apart, 6 neighbours at 2.35–2.60 Å and the next at 3.16", "energy_from_the_grain_eV": -2.394, "k_mesh": [5, 5, 2], "energy_eV": -988626.3863753004, "stress_GPa": [[3.37, 0.0734, 0.3077], [0.0734, 3.4547, -0.1776], [0.3077, -0.1776, 2.6322]], "total_site_moment_bohr_magnetons": 0.0, "start_made_by": "relaxation in the learned potential PET-OMat", "start_angstrom": {"symbols": ["W", "W", "W", "W", "W", "W", "W", "W", "W", "W", "W", "W", "W", "W", "W", "W", "W", "W", "W", "W", "W", "W", "W", "W", "W", "W", "W", "W", "W", "W", "W", "W", "W", "W", "W", "W", "W", "W", "W", "W", "W", "W", "W", "W", "W", "W", "W", "S", "W", "W", "W", "W", "W", "W", "W", "W", "W", "W", "W", "W", "W", "W", "W", "W", "W", "W", "W", "W", "W", "W", "W", "W", "W", "W", "W", "W", "W", "W", "W", "W", "W", "W", "W", "W", "W", "W", "W", "W", "W", "W", "W", "W", "W", "W", "W", "W"], "cell": [[8.96272, 0.0, 0.0], [4.48136, 7.761943, 0.0], [-2.24068, 1.293657, 22.683283]], "positions": [[3.382604, 1.95074, 17.492289], [5.660966, 3.223244, 18.738322], [7.90346, 4.515252, 19.489778], [3.425792, 1.925807, 20.408316], [5.668118, 3.218406, 21.355701], [7.911074, 4.510855, 22.270736], [1.189838, 0.622327, 0.498843], [3.426931, 1.925149, 1.395285], [5.676873, 3.239596, 2.358421], [1.195735, 0.596996, 3.304559], [3.435711, 1.920079, 3.988116], [5.637567, 3.149891, 5.200465], [5.585666, 3.266814, 16.23806], [3.343181, 4.561177, 15.470027], [3.339801, 1.975453, 14.565855], [5.579059, 3.273023, 13.611651], [3.338092, 4.565727, 12.709033], [3.333602, 1.979033, 11.809834], [5.573369, 3.280834, 10.855788], [1.095142, 0.679545, 9.937763], [3.326645, 1.983048, 9.065482], [5.58791, 3.253873, 8.101202], [1.102868, 0.657495, 7.170318], [3.327595, 1.982501, 6.473191], [5.623132, 5.8318, 17.493571], [7.901125, 7.103312, 18.738322], [10.145236, 8.39559, 19.491046], [5.665449, 5.807368, 20.414589], [7.908891, 7.099537, 21.355701], [10.155603, 8.389605, 22.275607], [3.436661, 4.513939, 0.498843], [5.676426, 5.801031, 1.455001], [7.894917, 7.081361, 2.358421], [3.461547, 4.521497, 3.304559], [5.707345, 5.78318, 4.28899], [7.952952, 7.160254, 5.200465], [7.825742, 7.14674, 16.23806], [5.583549, 8.441608, 15.470027], [5.58062, 5.856345, 14.563261], [7.817062, 7.149357, 13.611651], [5.577064, 8.44374, 12.709033], [5.574173, 5.860067, 11.786201], [7.807452, 7.15038, 10.855788], [3.339761, 4.567338, 9.937763], [5.582949, 5.855, 8.955026], [7.838072, 7.151267, 8.101202], [3.362719, 4.571672, 7.170318], [5.112054, 6.126871, 6.550071], [-1.098256, 1.950223, 17.493158], [1.178402, 3.223337, 18.73824], [3.422083, 4.516457, 19.490911], [-1.055532, 1.924481, 20.414506], [1.186469, 3.218681, 21.355767], [3.429496, 4.515258, 22.27569], [5.672511, 0.628662, 0.488167], [7.917959, 1.925324, 1.397119], [10.156215, 3.214623, 2.350661], [5.672935, 0.628418, 3.237228], [7.909199, 1.920094, 3.990535], [10.110119, 3.241237, 5.209734], [1.104402, 3.266062, 16.237921], [7.823468, 4.561436, 15.470363], [7.820966, 1.975745, 14.566913], [1.096692, 3.270514, 13.612995], [7.816, 4.565748, 12.706001], [7.816893, 1.978234, 11.810792], [1.092323, 3.273035, 10.854199], [5.565622, 0.690375, 9.955854], [7.818973, 1.990995, 9.069662], [1.072218, 3.284644, 8.101505], [5.575867, 0.684458, 7.212337], [7.831345, 1.981887, 6.476449], [1.142622, 5.831539, 17.493158], [3.419676, 7.103966, 18.741781], [5.661728, 8.395636, 19.490911], [1.186279, 5.807409, 20.414506], [3.427299, 7.099564, 21.368643], [5.666472, 8.389815, 22.27569], [7.909108, 4.511991, 0.496974], [10.153653, 5.79766, 1.397119], [12.423094, 7.08047, 2.366391], [7.893667, 4.520906, 3.315112], [10.153802, 5.807862, 3.990535], [12.280022, 7.163072, 5.20105], [3.345906, 7.146557, 16.240459], [10.064714, 8.44208, 15.472447], [10.06149, 5.856448, 14.566913], [3.340497, 7.14968, 13.615517], [10.058275, 8.445798, 12.714771], [10.057299, 5.85873, 11.810792], [3.338156, 7.151032, 10.861423], [7.801639, 4.574039, 9.93587], [10.047286, 5.850548, 9.069662], [3.27535, 7.187293, 8.149256], [7.770525, 4.592002, 7.128585], [10.061362, 5.844388, 6.476449]]}, "relaxed_by_dft_angstrom": {"symbols": ["W", "W", "W", "W", "W", "W", "W", "W", "W", "W", "W", "W", "W", "W", "W", "W", "W", "W", "W", "W", "W", "W", "W", "W", "W", "W", "W", "W", "W", "W", "W", "W", "W", "W", "W", "W", "W", "W", "W", "W", "W", "W", "W", "W", "W", "W", "W", "S", "W", "W", "W", "W", "W", "W", "W", "W", "W", "W", "W", "W", "W", "W", "W", "W", "W", "W", "W", "W", "W", "W", "W", "W", "W", "W", "W", "W", "W", "W", "W", "W", "W", "W", "W", "W", "W", "W", "W", "W", "W", "W", "W", "W", "W", "W", "W", "W"], "cell": [[8.96272, 0.0, 0.0], [4.48136, 7.761943, 0.0], [-2.24068, 1.293657, 22.683283]], "positions": [[3.383119, 1.950444, 17.491781], [5.669457, 3.219888, 18.738668], [7.908897, 4.512113, 19.496013], [3.433225, 1.921515, 20.409385], [5.672106, 3.214281, 21.357412], [7.916643, 4.507641, 22.270737], [1.196239, 0.618238, 0.499419], [3.432071, 1.922181, 1.394314], [5.685045, 3.243022, 2.362167], [1.203058, 0.604526, 3.304115], [3.445451, 1.914456, 3.987178], [5.64091, 3.132665, 5.18751], [5.57917, 3.26816, 16.238365], [3.339546, 4.56238, 15.466592], [3.334128, 1.978728, 14.563109], [5.576699, 3.275421, 13.608211], [3.332789, 4.5678, 12.711514], [3.329167, 1.981593, 11.806112], [5.564968, 3.283188, 10.853969], [1.089855, 0.680215, 9.940013], [3.322817, 1.985259, 9.060917], [5.583628, 3.254918, 8.093095], [1.096247, 0.670919, 7.173333], [3.327099, 1.982787, 6.466438], [5.622571, 5.832124, 17.487724], [7.908277, 7.097637, 18.738668], [10.151708, 8.391854, 19.495075], [5.672758, 5.803148, 20.415391], [7.914457, 7.098147, 21.357412], [10.162598, 8.385567, 22.277227], [3.443403, 4.510439, 0.499419], [5.687591, 5.794585, 1.460056], [7.896036, 7.072571, 2.362167], [3.458687, 4.51139, 3.304115], [5.698896, 5.788058, 4.328164], [7.969541, 7.165971, 5.18751], [7.821328, 7.151692, 16.238365], [5.580689, 8.444153, 15.466592], [5.575763, 5.859149, 14.561953], [7.813805, 7.150202, 13.608211], [5.572617, 8.447295, 12.711514], [5.5711, 5.861841, 11.789325], [7.801212, 7.156478, 10.853969], [3.336537, 4.571582, 9.940013], [5.577881, 5.857926, 8.981037], [7.835025, 7.154453, 8.093095], [3.347783, 4.570695, 7.173333], [5.073232, 6.149285, 6.560142], [-1.097586, 1.948981, 17.490851], [1.187476, 3.218099, 18.73826], [3.428366, 4.514314, 19.497761], [-1.048509, 1.919655, 20.413906], [1.192585, 3.215149, 21.358259], [3.435023, 4.513217, 22.276293], [5.678009, 0.625489, 0.490794], [7.92178, 1.924369, 1.396069], [10.161336, 3.211667, 2.341436], [5.679468, 0.624646, 3.222241], [7.921002, 1.906611, 3.988259], [10.125492, 3.232362, 5.235974], [1.09796, 3.26978, 16.238125], [7.820048, 4.56341, 15.469314], [7.815058, 1.979673, 14.563415], [1.093954, 3.272093, 13.608956], [7.813405, 4.567245, 12.703853], [7.813538, 1.980269, 11.80944], [1.088898, 3.275012, 10.853725], [5.565571, 0.690405, 9.953741], [7.81108, 1.992191, 9.067973], [1.069401, 3.286269, 8.11641], [5.573465, 0.685847, 7.225648], [7.826828, 2.000442, 6.469242], [1.144033, 5.831579, 17.490851], [3.429681, 7.098189, 18.738848], [5.666726, 8.391267, 19.497761], [1.193969, 5.80374, 20.413906], [3.430127, 7.097932, 21.373757], [5.671004, 8.38605, 22.276293], [7.914094, 4.509113, 0.495659], [10.156391, 5.794828, 1.396069], [12.4337, 7.074346, 2.36202], [7.905454, 4.514101, 3.335371], [10.171381, 5.804381, 3.988259], [12.255101, 7.17746, 5.187037], [3.33884, 7.150636, 16.238598], [10.062056, 8.443615, 15.46513], [10.055134, 5.8596, 14.563415], [3.338881, 7.150613, 13.608688], [10.052983, 8.448853, 12.712674], [10.053859, 5.860618, 11.80944], [3.332779, 7.154136, 10.859631], [7.800266, 4.574831, 9.93488], [10.042305, 5.856787, 9.067973], [3.270711, 7.189971, 8.124784], [7.762403, 4.596691, 7.1322], [10.043033, 5.839022, 6.469242]]}}, {"cell": "clean Σ5(310) tilt boundary", "k_mesh": [4, 3, 2], "energy_eV": -1122879.6833611936, "stress_GPa": [[5.3505, -0.0, -0.0], [-0.0, 3.3657, -0.0], [-0.0, -0.0, 0.2856]], "total_site_moment_bohr_magnetons": 0.0, "start_made_by": "relaxation in the learned potential PET-OMat", "start_angstrom": {"symbols": ["W", "W", "W", "W", "W", "W", "W", "W", "W", "W", "W", "W", "W", "W", "W", "W", "W", "W", "W", "W", "W", "W", "W", "W", "W", "W", "W", "W", "W", "W", "W", "W", "W", "W", "W", "W", "W", "W", "W", "W", "W", "W", "W", "W", "W", "W", "W", "W", "W", "W", "W", "W", "W", "W", "W", "W", "W", "W", "W", "W", "W", "W", "W", "W", "W", "W", "W", "W", "W", "W", "W", "W", "W", "W", "W", "W", "W", "W", "W", "W", "W", "W", "W", "W", "W", "W", "W", "W", "W", "W", "W", "W", "W", "W", "W", "W", "W", "W", "W", "W", "W", "W", "W", "W", "W", "W", "W", "W"], "cell": [[9.5064, 0.0, 0.0], [0.0, 10.020625, -0.0], [0.0, 0.0, 18.675206]], "positions": [[2.373036, 4.049415, 14.532093], [3.667235, 2.016267, 15.774028], [3.725442, 5.015273, 16.673245], [2.123932, 3.023642, 17.701114], [0.545757, 0.999343, 0.038928], [3.714557, 4.023416, 1.012449], [2.123932, 1.999118, 2.02547], [2.141042, 5.017799, 3.053339], [3.667235, 3.006492, 3.952556], [1.078836, 2.016267, 13.290159], [2.605029, 0.00496, 12.390942], [2.622139, 3.023642, 11.363073], [1.031514, 0.999343, 10.350052], [8.953514, 9.033728, 9.376531], [2.622139, 1.999118, 8.363511], [1.020629, 0.007487, 7.335642], [1.078836, 3.006492, 6.436425], [2.373036, 0.973344, 5.19449], [3.957436, 9.059728, 14.532093], [5.251635, 7.02658, 15.774028], [5.309842, 0.00496, 16.673245], [3.708332, 8.033954, 17.701114], [2.130157, 6.009656, 0.038928], [5.298957, 9.033728, 1.012449], [3.708332, 7.00943, 2.02547], [3.725442, 0.007487, 3.053339], [5.251635, 8.016805, 3.952556], [2.663236, 7.02658, 13.290159], [4.189429, 5.015273, 12.390942], [4.206539, 8.033954, 11.363073], [2.615914, 6.009656, 10.350052], [1.031514, 4.023416, 9.376531], [4.206539, 7.00943, 8.363511], [2.605029, 5.017799, 7.335642], [2.663236, 8.016805, 6.436425], [3.957436, 5.983657, 5.19449], [5.541836, 4.049415, 14.532093], [6.836035, 2.016267, 15.774028], [6.894242, 5.015273, 16.673245], [5.292732, 3.023642, 17.701114], [3.714557, 0.999343, 0.038928], [6.883357, 4.023416, 1.012449], [5.292732, 1.999118, 2.02547], [5.309842, 5.017799, 3.053339], [6.836035, 3.006492, 3.952556], [4.247636, 2.016267, 13.290159], [5.773829, 0.00496, 12.390942], [5.790939, 3.023642, 11.363073], [4.200314, 0.999343, 10.350052], [2.615914, 9.033728, 9.376531], [5.790939, 1.999118, 8.363511], [4.189429, 0.007487, 7.335642], [4.247636, 3.006492, 6.436425], [5.541836, 0.973344, 5.19449], [7.126236, 9.059728, 14.532093], [8.420435, 7.02658, 15.774028], [8.478642, 0.00496, 16.673245], [6.877132, 8.033954, 17.701114], [5.298957, 6.009656, 0.038928], [8.467757, 9.033728, 1.012449], [6.877132, 7.00943, 2.02547], [6.894242, 0.007487, 3.053339], [8.420435, 8.016805, 3.952556], [5.832036, 7.02658, 13.290159], [7.358229, 5.015273, 12.390942], [7.375339, 8.033954, 11.363073], [5.784714, 6.009656, 10.350052], [4.200314, 4.023416, 9.376531], [7.375339, 7.00943, 8.363511], [5.773829, 5.017799, 7.335642], [5.832036, 8.016805, 6.436425], [7.126236, 5.983657, 5.19449], [8.710636, 4.049415, 14.532093], [0.498435, 2.016267, 15.774028], [0.556642, 5.015273, 16.673245], [8.461532, 3.023642, 17.701114], [6.883357, 0.999343, 0.038928], [0.545757, 4.023416, 1.012449], [8.461532, 1.999118, 2.02547], [8.478642, 5.017799, 3.053339], [0.498435, 3.006492, 3.952556], [7.416436, 2.016267, 13.290159], [8.942629, 0.00496, 12.390942], [8.959739, 3.023642, 11.363073], [7.369114, 0.999343, 10.350052], [5.784714, 9.033728, 9.376531], [8.959739, 1.999118, 8.363511], [7.358229, 0.007487, 7.335642], [7.416436, 3.006492, 6.436425], [8.710636, 0.973344, 5.19449], [0.788636, 9.059728, 14.532093], [2.082835, 7.02658, 15.774028], [2.141042, 0.00496, 16.673245], [0.539532, 8.033954, 17.701114], [8.467757, 6.009656, 0.038928], [2.130157, 9.033728, 1.012449], [0.539532, 7.00943, 2.02547], [0.556642, 0.007487, 3.053339], [2.082835, 8.016805, 3.952556], [9.000836, 7.02658, 13.290159], [1.020629, 5.015273, 12.390942], [1.037739, 8.033954, 11.363073], [8.953514, 6.009656, 10.350052], [7.369114, 4.023416, 9.376531], [1.037739, 7.00943, 8.363511], [8.942629, 5.017799, 7.335642], [9.000836, 8.016805, 6.436425], [0.788636, 5.983657, 5.19449]]}, "relaxed_by_dft_angstrom": {"symbols": ["W", "W", "W", "W", "W", "W", "W", "W", "W", "W", "W", "W", "W", "W", "W", "W", "W", "W", "W", "W", "W", "W", "W", "W", "W", "W", "W", "W", "W", "W", "W", "W", "W", "W", "W", "W", "W", "W", "W", "W", "W", "W", "W", "W", "W", "W", "W", "W", "W", "W", "W", "W", "W", "W", "W", "W", "W", "W", "W", "W", "W", "W", "W", "W", "W", "W", "W", "W", "W", "W", "W", "W", "W", "W", "W", "W", "W", "W", "W", "W", "W", "W", "W", "W", "W", "W", "W", "W", "W", "W", "W", "W", "W", "W", "W", "W", "W", "W", "W", "W", "W", "W", "W", "W", "W", "W", "W", "W"], "cell": [[9.5064, 0.0, 0.0], [0.0, 10.020625, 0.0], [0.0, 0.0, 18.675206]], "positions": [[2.373036, 4.037517, 14.532093], [3.594431, 2.003115, 15.765223], [3.662428, 5.007804, 16.67887], [2.076861, 3.022158, 17.704202], [0.490946, 1.002311, 0.036377], [3.659746, 4.020448, 1.015001], [2.076861, 2.000601, 2.022382], [2.078028, 5.025268, 3.047714], [3.594431, 3.019645, 3.961361], [1.15164, 2.003115, 13.298964], [2.668043, -0.002508, 12.385317], [2.66921, 3.022158, 11.359985], [1.086325, 1.002311, 10.352604], [9.008325, 9.030761, 9.37398], [2.66921, 2.000601, 8.366599], [1.083643, 0.014955, 7.341267], [1.15164, 3.019645, 6.42762], [2.373036, 0.985242, 5.19449], [3.957436, 9.047829, 14.532093], [5.178831, 7.013427, 15.765223], [5.246828, -0.002508, 16.67887], [3.661261, 8.032471, 17.704202], [2.075346, 6.012623, 0.036377], [5.244146, 9.030761, 1.015001], [3.661261, 7.010914, 2.022382], [3.662428, 0.014955, 3.047714], [5.178831, 8.029957, 3.961361], [2.73604, 7.013427, 13.298964], [4.252443, 5.007804, 12.385317], [4.25361, 8.032471, 11.359985], [2.670725, 6.012623, 10.352604], [1.086325, 4.020448, 9.37398], [4.25361, 7.010914, 8.366599], [2.668043, 5.025268, 7.341267], [2.73604, 8.029957, 6.42762], [3.957436, 5.995555, 5.19449], [5.541836, 4.037517, 14.532093], [6.763231, 2.003115, 15.765223], [6.831228, 5.007804, 16.67887], [5.245661, 3.022158, 17.704202], [3.659746, 1.002311, 0.036377], [6.828546, 4.020448, 1.015001], [5.245661, 2.000601, 2.022382], [5.246828, 5.025268, 3.047714], [6.763231, 3.019645, 3.961361], [4.32044, 2.003115, 13.298964], [5.836843, -0.002508, 12.385317], [5.83801, 3.022158, 11.359985], [4.255125, 1.002311, 10.352604], [2.670725, 9.030761, 9.37398], [5.83801, 2.000601, 8.366599], [4.252443, 0.014955, 7.341267], [4.32044, 3.019645, 6.42762], [5.541836, 0.985242, 5.19449], [7.126236, 9.047829, 14.532093], [8.347631, 7.013427, 15.765223], [8.415628, -0.002508, 16.67887], [6.830061, 8.032471, 17.704202], [5.244146, 6.012623, 0.036377], [8.412946, 9.030761, 1.015001], [6.830061, 7.010914, 2.022382], [6.831228, 0.014955, 3.047714], [8.347631, 8.029957, 3.961361], [5.90484, 7.013427, 13.298964], [7.421243, 5.007804, 12.385317], [7.42241, 8.032471, 11.359985], [5.839525, 6.012623, 10.352604], [4.255125, 4.020448, 9.37398], [7.42241, 7.010914, 8.366599], [5.836843, 5.025268, 7.341267], [5.90484, 8.029957, 6.42762], [7.126236, 5.995555, 5.19449], [8.710636, 4.037517, 14.532093], [0.425631, 2.003115, 15.765223], [0.493628, 5.007804, 16.67887], [8.414461, 3.022158, 17.704202], [6.828546, 1.002311, 0.036377], [0.490946, 4.020448, 1.015001], [8.414461, 2.000601, 2.022382], [8.415628, 5.025268, 3.047714], [0.425631, 3.019645, 3.961361], [7.48924, 2.003115, 13.298964], [9.005643, -0.002508, 12.385317], [9.00681, 3.022158, 11.359985], [7.423925, 1.002311, 10.352604], [5.839525, 9.030761, 9.37398], [9.00681, 2.000601, 8.366599], [7.421243, 0.014955, 7.341267], [7.48924, 3.019645, 6.42762], [8.710636, 0.985242, 5.19449], [0.788636, 9.047829, 14.532093], [2.010031, 7.013427, 15.765223], [2.078028, -0.002508, 16.67887], [0.492461, 8.032471, 17.704202], [8.412946, 6.012623, 0.036377], [2.075346, 9.030761, 1.015001], [0.492461, 7.010914, 2.022382], [0.493628, 0.014955, 3.047714], [2.010031, 8.029957, 3.961361], [9.07364, 7.013427, 13.298964], [1.083643, 5.007804, 12.385317], [1.08481, 8.032471, 11.359985], [9.008325, 6.012623, 10.352604], [7.423925, 4.020448, 9.37398], [1.08481, 7.010914, 8.366599], [9.005643, 5.025268, 7.341267], [9.07364, 8.029957, 6.42762], [0.788636, 5.995555, 5.19449]]}}, {"cell": "Σ5(310) tilt boundary with one S", "site": "interstitial, 8 neighbours at 2.34–2.58 Å and the next at 3.38", "energy_from_the_grain_eV": -3.067, "k_mesh": [4, 3, 2], "energy_eV": -1123786.0058198022, "stress_GPa": [[3.9429, 0.0, 0.8421], [0.0, 2.2427, 0.0], [0.8421, 0.0, -1.7363]], "total_site_moment_bohr_magnetons": 0.0, "start_made_by": "relaxation in the learned potential PET-OMat", "start_angstrom": {"symbols": ["W", "W", "W", "W", "W", "W", "W", "W", "W", "W", "W", "W", "W", "W", "W", "W", "W", "W", "W", "W", "W", "W", "W", "W", "W", "W", "W", "W", "W", "W", "W", "W", "W", "W", "W", "W", "W", "W", "W", "W", "W", "W", "W", "W", "W", "W", "W", "W", "W", "W", "W", "W", "W", "W", "W", "W", "W", "W", "W", "W", "W", "W", "W", "W", "W", "W", "W", "W", "W", "W", "W", "W", "W", "W", "W", "W", "W", "W", "W", "W", "W", "W", "W", "W", "W", "W", "W", "W", "W", "W", "W", "W", "W", "W", "W", "W", "W", "W", "W", "W", "W", "W", "W", "W", "W", "W", "W", "W", "S"], "cell": [[9.5064, 0.0, 0.0], [0.0, 10.020625, 0.0], [0.0, 0.0, 18.675206]], "positions": [[2.374613, 4.036497, 14.536967], [3.630262, 2.007328, 15.770494], [3.698904, 5.011112, 16.668047], [2.118176, 3.026738, 17.698281], [0.538594, 1.011869, 0.019395], [3.712899, 4.025902, 0.998991], [2.13866, 2.014888, 2.005006], [2.132706, 5.029532, 3.018432], [3.665522, 3.047555, 3.941404], [1.121133, 2.007775, 13.305745], [2.634948, 0.001916, 12.400657], [2.63138, 3.027375, 11.374505], [1.041394, 1.011869, 10.380513], [8.949497, 9.034241, 9.409182], [2.626207, 2.013991, 8.390022], [1.025479, 0.053983, 7.454044], [1.090357, 3.040803, 6.452391], [2.449849, 1.061636, 5.201653], [3.959207, 9.049768, 14.537079], [5.21493, 7.018536, 15.770568], [5.283527, 0.0025, 16.67221], [3.706954, 8.038893, 17.692739], [2.124377, 6.012307, 0.014479], [5.303624, 9.037218, 1.002065], [3.745845, 7.002082, 1.974424], [3.740639, 0.035293, 3.027089], [5.253886, 8.036135, 3.948956], [2.704751, 7.018938, 13.303996], [4.218669, 5.010251, 12.404591], [4.213157, 8.037307, 11.375296], [2.630264, 6.013768, 10.374381], [1.041964, 4.02365, 9.396481], [4.196522, 7.014756, 8.385056], [2.624022, 5.027928, 7.354218], [2.646941, 7.996415, 6.451382], [3.964931, 6.008399, 5.195736], [5.543195, 4.034941, 14.537556], [6.798548, 2.006689, 15.77274], [6.86772, 5.010251, 16.670522], [5.288591, 3.026835, 17.700061], [3.710289, 1.008657, 0.027248], [6.877772, 4.026947, 1.008868], [5.304166, 2.011548, 2.013985], [5.301858, 5.032988, 3.041292], [6.815095, 3.029522, 3.96097], [4.287841, 2.006689, 13.302374], [5.802862, 0.0025, 12.402902], [5.797797, 3.026835, 11.375052], [4.209103, 1.007379, 10.367167], [2.623072, 9.034616, 9.396494], [5.782222, 2.011548, 8.385921], [4.194073, 0.012484, 7.351768], [4.271294, 3.029522, 6.438938], [5.543195, 0.974758, 5.199953], [7.127183, 9.049768, 14.538034], [8.381638, 7.018938, 15.771117], [8.451441, 0.001916, 16.674456], [6.873231, 8.037307, 17.699817], [5.29791, 6.010993, 0.019356], [8.463316, 9.034616, 1.003413], [6.889866, 7.014756, 2.01485], [6.892316, 0.012484, 3.048139], [8.439448, 7.996415, 3.948526], [5.871459, 7.018536, 13.304546], [7.387485, 5.011112, 12.407066], [7.379434, 8.038893, 11.382374], [5.788478, 6.010993, 10.380551], [4.208616, 4.026947, 9.391039], [7.340543, 7.002082, 8.425482], [5.784531, 5.032988, 7.358615], [5.832503, 8.036135, 6.450951], [7.121458, 6.008399, 5.204171], [8.711776, 4.036497, 14.538146], [0.458856, 2.007775, 15.769368], [0.527917, 5.011007, 16.669811], [8.455008, 3.027375, 17.700607], [6.877285, 1.007379, 0.032741], [0.538024, 4.02365, 1.003426], [8.460181, 2.013991, 2.009885], [8.462367, 5.027928, 3.045689], [0.489632, 3.040803, 3.947517], [7.456127, 2.007328, 13.304619], [8.9719, 0.002613, 12.404487], [8.968212, 3.026738, 11.376831], [7.376099, 1.008657, 10.37266], [5.782764, 9.037218, 9.397843], [8.947728, 2.014888, 8.394901], [7.34575, 0.035293, 7.372817], [7.420867, 3.047555, 6.458504], [8.63654, 1.061636, 5.198254], [0.789995, 9.049161, 14.537556], [2.043674, 7.017931, 15.767727], [2.114489, 0.002613, 16.670626], [0.534861, 8.038389, 17.697646], [8.456125, 6.013768, 0.025526], [2.136891, 9.034241, 0.990726], [0.548469, 7.003879, 1.986747], [0.55451, 0.053983, 2.945862], [2.166844, 7.955777, 3.863755], [9.042716, 7.017931, 13.307386], [1.052072, 5.011007, 12.405301], [1.045127, 8.038389, 11.377467], [8.962011, 6.012307, 10.385429], [7.373489, 4.025902, 9.400916], [1.031519, 7.003879, 8.413159], [8.953683, 5.029532, 7.381474], [8.919545, 7.955777, 6.536153], [0.789995, 5.897388, 5.199953], [0.789995, 9.23908, 5.199953]]}, "relaxed_by_dft_angstrom": {"symbols": ["W", "W", "W", "W", "W", "W", "W", "W", "W", "W", "W", "W", "W", "W", "W", "W", "W", "W", "W", "W", "W", "W", "W", "W", "W", "W", "W", "W", "W", "W", "W", "W", "W", "W", "W", "W", "W", "W", "W", "W", "W", "W", "W", "W", "W", "W", "W", "W", "W", "W", "W", "W", "W", "W", "W", "W", "W", "W", "W", "W", "W", "W", "W", "W", "W", "W", "W", "W", "W", "W", "W", "W", "W", "W", "W", "W", "W", "W", "W", "W", "W", "W", "W", "W", "W", "W", "W", "W", "W", "W", "W", "W", "W", "W", "W", "W", "W", "W", "W", "W", "W", "W", "W", "W", "W", "W", "W", "W", "S"], "cell": [[9.5064, 0.0, 0.0], [0.0, 10.020625, 0.0], [0.0, 0.0, 18.675206]], "positions": [[2.371141, 4.042443, 14.537969], [3.60983, 2.007493, 15.7652], [3.68775, 5.010001, 16.668572], [2.103149, 3.026341, 17.697703], [0.524016, 1.010973, 0.020713], [3.70093, 4.028305, 0.997235], [2.120157, 2.015074, 2.012499], [2.119268, 5.026791, 3.013885], [3.647937, 3.049456, 3.940045], [1.139986, 2.007798, 13.306697], [2.647313, 0.000865, 12.401914], [2.647553, 3.027337, 11.376619], [1.055972, 1.010973, 10.379194], [8.959285, 9.032169, 9.411477], [2.643791, 2.017446, 8.389331], [1.033227, 0.055212, 7.464991], [1.110011, 3.03769, 6.450208], [2.472213, 1.036254, 5.226939], [3.959053, 9.054195, 14.53715], [5.195427, 7.020907, 15.767743], [5.270521, 0.003797, 16.671817], [3.692103, 8.038776, 17.68883], [2.111222, 6.012079, 0.012816], [5.292701, 9.037801, 0.999796], [3.734172, 6.995438, 1.972498], [3.72684, 0.033962, 3.015404], [5.226942, 8.02718, 3.953479], [2.721629, 7.018266, 13.308391], [4.231453, 5.010282, 12.404228], [4.230067, 8.037459, 11.378754], [2.644027, 6.014402, 10.374549], [1.057195, 4.02533, 9.397938], [4.208786, 7.018646, 8.378842], [2.634924, 5.027598, 7.350849], [2.646626, 8.003024, 6.463658], [3.960374, 6.003173, 5.195125], [5.543194, 4.033912, 14.537556], [6.782902, 2.00753, 15.771973], [6.854936, 5.010282, 16.670884], [5.274405, 3.027195, 17.698104], [3.695282, 1.009739, 0.02385], [6.863605, 4.028847, 1.009356], [5.285264, 2.014475, 2.01691], [5.288914, 5.031839, 3.046265], [6.800754, 3.028084, 3.963734], [4.303487, 2.00753, 13.30314], [5.815868, 0.003797, 12.403296], [5.811983, 3.027195, 11.377009], [4.222752, 1.008143, 10.367736], [2.63582, 9.037284, 9.403523], [5.801125, 2.014475, 8.382997], [4.202514, 0.014598, 7.351309], [4.285634, 3.028084, 6.436173], [5.543194, 0.966865, 5.199953], [7.127336, 9.054195, 14.537963], [8.364759, 7.018266, 15.766722], [8.439075, 0.000865, 16.673199], [6.856321, 8.037459, 17.696359], [5.28328, 6.013689, 0.018805], [8.450568, 9.037284, 0.996384], [6.877603, 7.018646, 2.021065], [6.883874, 0.014598, 3.048598], [8.439762, 8.003024, 3.936249], [5.890961, 7.020907, 13.30737], [7.398638, 5.010001, 12.406541], [7.394286, 8.038776, 11.386283], [5.803108, 6.013689, 10.381102], [4.222784, 4.028847, 9.390551], [7.352217, 6.995438, 8.427409], [5.797475, 5.031839, 7.353642], [5.859446, 8.02718, 6.446428], [7.126015, 6.003173, 5.204782], [8.715247, 4.042443, 14.537144], [0.440003, 2.007798, 15.768416], [0.514972, 5.009987, 16.672559], [8.438836, 3.027337, 17.698494], [6.863637, 1.008143, 0.032171], [0.522794, 4.02533, 1.001969], [8.442598, 2.017446, 2.010576], [8.451464, 5.027598, 3.049058], [0.469978, 3.03769, 3.949699], [7.476558, 2.007493, 13.309913], [8.984463, 0.001386, 12.406255], [8.98324, 3.026341, 11.37741], [7.391107, 1.009739, 10.376057], [5.793687, 9.037801, 9.400111], [8.966231, 2.015074, 8.387408], [7.359549, 0.033962, 7.384503], [7.438452, 3.049456, 6.459862], [8.614176, 1.036254, 5.172968], [0.789994, 9.049883, 14.537556], [2.026692, 7.016945, 15.764779], [2.101926, 0.001386, 16.668858], [0.520462, 8.038339, 17.694831], [8.442362, 6.014402, 0.025358], [2.127104, 9.032169, 0.988429], [0.538263, 7.007998, 1.987775], [0.546762, 0.055212, 2.934916], [2.182258, 7.950362, 3.864032], [9.059696, 7.016945, 13.310334], [1.065017, 5.009987, 12.402554], [1.059527, 8.038339, 11.380282], [8.975167, 6.012079, 10.387091], [7.385459, 4.028305, 9.402672], [1.041726, 7.007998, 8.412132], [8.967121, 5.026791, 7.386022], [8.904131, 7.950362, 6.535875], [0.789994, 5.897915, 5.199953], [0.789994, 9.277022, 5.199953]]}}, {"cell": "clean Σ5(210) tilt boundary", "k_mesh": [4, 5, 2], "energy_eV": -873348.3189772194, "stress_GPa": [[3.3706, -0.0, -0.0], [-0.0, 5.5311, -0.2072], [-0.0, -0.2072, -0.4242]], "total_site_moment_bohr_magnetons": 0.0, "start_made_by": "relaxation in the learned potential PET-OMat", "start_angstrom": {"symbols": ["W", "W", "W", "W", "W", "W", "W", "W", "W", "W", "W", "W", "W", "W", "W", "W", "W", "W", "W", "W", "W", "W", "W", "W", "W", "W", "W", "W", "W", "W", "W", "W", "W", "W", "W", "W", "W", "W", "W", "W", "W", "W", "W", "W", "W", "W", "W", "W", "W", "W", "W", "W", "W", "W", "W", "W", "W", "W", "W", "W", "W", "W", "W", "W", "W", "W", "W", "W", "W", "W", "W", "W", "W", "W", "W", "W", "W", "W", "W", "W", "W", "W", "W", "W"], "cell": [[9.5064, 0.0, 0.0], [0.0, 7.085652, -0.0], [0.0, 3.306638, 20.520443]], "positions": [[3.970209, 3.600212, 15.519647], [0.779628, 8.123897, 16.835357], [2.358479, 5.814654, 17.08991], [0.761426, 3.705088, 18.057112], [2.355851, 8.637612, 18.879548], [0.770476, 6.485884, 19.421484], [2.352271, 4.395196, 20.117152], [0.767871, 5.997324, 0.43363], [2.354876, 3.906635, 1.129298], [0.771451, 1.754907, 1.671234], [2.345826, 6.687431, 2.49367], [0.774079, 4.577866, 3.460872], [2.364028, 2.268622, 3.715425], [8.723409, 6.792307, 5.031135], [2.373225, 8.440734, 14.781387], [0.788469, 6.260238, 14.281491], [2.377151, 4.167662, 13.43645], [0.790632, 9.103131, 12.713477], [2.374877, 6.957608, 12.073892], [0.790309, 4.85036, 11.343354], [2.374733, 2.725587, 10.60598], [0.790333, 7.666932, 9.944802], [2.374709, 5.542159, 9.207428], [0.790477, 3.434911, 8.47689], [2.375032, 1.289388, 7.837305], [0.792751, 6.224857, 7.114332], [2.372869, 4.132281, 6.269291], [0.788825, 1.951785, 5.769395], [7.139009, 3.600212, 15.519647], [3.948428, 8.123897, 16.835357], [5.527279, 5.814654, 17.08991], [3.930226, 3.705088, 18.057112], [5.524651, 8.637612, 18.879548], [3.939276, 6.485884, 19.421484], [5.521071, 4.395196, 20.117152], [3.936671, 5.997324, 0.43363], [5.523676, 3.906635, 1.129298], [3.940251, 1.754907, 1.671234], [5.514626, 6.687431, 2.49367], [3.942879, 4.577866, 3.460872], [5.532828, 2.268622, 3.715425], [2.385809, 6.792307, 5.031135], [5.542025, 8.440734, 14.781387], [3.957269, 6.260238, 14.281491], [5.545951, 4.167662, 13.43645], [3.959432, 9.103131, 12.713477], [5.543677, 6.957608, 12.073892], [3.959109, 4.85036, 11.343354], [5.543533, 2.725587, 10.60598], [3.959133, 7.666932, 9.944802], [5.543509, 5.542159, 9.207428], [3.959277, 3.434911, 8.47689], [5.543832, 1.289388, 7.837305], [3.961551, 6.224857, 7.114332], [5.541669, 4.132281, 6.269291], [3.957625, 1.951785, 5.769395], [0.801409, 3.600212, 15.519647], [7.117228, 8.123897, 16.835357], [8.696079, 5.814654, 17.08991], [7.099026, 3.705088, 18.057112], [8.693451, 8.637612, 18.879548], [7.108076, 6.485884, 19.421484], [8.689871, 4.395196, 20.117152], [7.105471, 5.997324, 0.43363], [8.692476, 3.906635, 1.129298], [7.109051, 1.754907, 1.671234], [8.683426, 6.687431, 2.49367], [7.111679, 4.577866, 3.460872], [8.701628, 2.268622, 3.715425], [5.554609, 6.792307, 5.031135], [8.710825, 8.440734, 14.781387], [7.126069, 6.260238, 14.281491], [8.714751, 4.167662, 13.43645], [7.128232, 9.103131, 12.713477], [8.712477, 6.957608, 12.073892], [7.127909, 4.85036, 11.343354], [8.712333, 2.725587, 10.60598], [7.127933, 7.666932, 9.944802], [8.712309, 5.542159, 9.207428], [7.128077, 3.434911, 8.47689], [8.712632, 1.289388, 7.837305], [7.130351, 6.224857, 7.114332], [8.710469, 4.132281, 6.269291], [7.126425, 1.951785, 5.769395]]}, "relaxed_by_dft_angstrom": {"symbols": ["W", "W", "W", "W", "W", "W", "W", "W", "W", "W", "W", "W", "W", "W", "W", "W", "W", "W", "W", "W", "W", "W", "W", "W", "W", "W", "W", "W", "W", "W", "W", "W", "W", "W", "W", "W", "W", "W", "W", "W", "W", "W", "W", "W", "W", "W", "W", "W", "W", "W", "W", "W", "W", "W", "W", "W", "W", "W", "W", "W", "W", "W", "W", "W", "W", "W", "W", "W", "W", "W", "W", "W", "W", "W", "W", "W", "W", "W", "W", "W", "W", "W", "W", "W"], "cell": [[9.5064, 0.0, 0.0], [0.0, 7.085652, 0.0], [0.0, 3.306638, 20.520443]], "positions": [[3.996915, 3.588903, 15.539296], [0.775267, 8.171619, 16.817255], [2.34788, 5.810677, 17.122332], [0.736823, 3.701571, 18.064305], [2.341086, 8.6205, 18.886133], [0.757346, 6.487982, 19.422564], [2.335511, 4.38627, 20.125752], [0.751111, 6.006249, 0.42503], [2.341746, 3.904537, 1.128218], [0.756686, 1.772019, 1.664649], [2.321223, 6.690948, 2.486477], [0.76348, 4.581842, 3.42845], [2.359667, 2.2209, 3.733527], [8.750115, 6.803617, 5.011486], [2.380183, 8.383916, 14.762069], [0.794782, 6.221426, 14.262288], [2.389247, 4.145923, 13.441897], [0.799712, 9.100869, 12.711982], [2.382005, 6.95183, 12.055969], [0.797826, 4.84338, 11.342468], [2.383155, 2.723658, 10.603787], [0.798755, 7.668861, 9.946995], [2.382226, 5.549139, 9.208314], [0.797605, 3.440689, 8.494813], [2.384112, 1.29165, 7.8388], [0.804847, 6.246596, 7.108885], [2.379182, 4.171093, 6.288494], [0.795783, 2.008603, 5.788713], [7.165715, 3.588903, 15.539296], [3.944067, 8.171619, 16.817255], [5.51668, 5.810677, 17.122332], [3.905623, 3.701571, 18.064305], [5.509886, 8.6205, 18.886133], [3.926146, 6.487982, 19.422564], [5.504311, 4.38627, 20.125752], [3.919911, 6.006249, 0.42503], [5.510546, 3.904537, 1.128218], [3.925486, 1.772019, 1.664649], [5.490023, 6.690948, 2.486477], [3.93228, 4.581842, 3.42845], [5.528467, 2.2209, 3.733527], [2.412515, 6.803617, 5.011486], [5.548983, 8.383916, 14.762069], [3.963582, 6.221426, 14.262288], [5.558047, 4.145923, 13.441897], [3.968512, 9.100869, 12.711982], [5.550805, 6.95183, 12.055969], [3.966626, 4.84338, 11.342468], [5.551955, 2.723658, 10.603787], [3.967555, 7.668861, 9.946995], [5.551026, 5.549139, 9.208314], [3.966405, 3.440689, 8.494813], [5.552912, 1.29165, 7.8388], [3.973647, 6.246596, 7.108885], [5.547982, 4.171093, 6.288494], [3.964583, 2.008603, 5.788713], [0.828115, 3.588903, 15.539296], [7.112867, 8.171619, 16.817255], [8.68548, 5.810677, 17.122332], [7.074423, 3.701571, 18.064305], [8.678686, 8.6205, 18.886133], [7.094946, 6.487982, 19.422564], [8.673111, 4.38627, 20.125752], [7.088711, 6.006249, 0.42503], [8.679346, 3.904537, 1.128218], [7.094286, 1.772019, 1.664649], [8.658823, 6.690948, 2.486477], [7.10108, 4.581842, 3.42845], [8.697267, 2.2209, 3.733527], [5.581315, 6.803617, 5.011486], [8.717783, 8.383916, 14.762069], [7.132382, 6.221426, 14.262288], [8.726847, 4.145923, 13.441897], [7.137312, 9.100869, 12.711982], [8.719605, 6.95183, 12.055969], [7.135426, 4.84338, 11.342468], [8.720755, 2.723658, 10.603787], [7.136355, 7.668861, 9.946995], [8.719826, 5.549139, 9.208314], [7.135205, 3.440689, 8.494813], [8.721712, 1.29165, 7.8388], [7.142447, 6.246596, 7.108885], [8.716782, 4.171093, 6.288494], [7.133383, 2.008603, 5.788713]]}}, {"cell": "Σ5(210) tilt boundary with one S", "site": "interstitial, 8 neighbours at 2.34–2.49 Å and the next at 3.09", "energy_from_the_grain_eV": -3.728, "k_mesh": [4, 5, 2], "energy_eV": -874255.2641282105, "stress_GPa": [[2.0746, -0.0273, 0.6083], [-0.0273, 3.2113, 0.466], [0.6083, 0.466, -3.2963]], "total_site_moment_bohr_magnetons": 0.0, "start_made_by": "relaxation in the learned potential PET-OMat", "start_angstrom": {"symbols": ["W", "W", "W", "W", "W", "W", "W", "W", "W", "W", "W", "W", "W", "W", "W", "W", "W", "W", "W", "W", "W", "W", "W", "W", "W", "W", "W", "W", "W", "W", "W", "W", "W", "W", "W", "W", "W", "W", "W", "W", "W", "W", "W", "W", "W", "W", "W", "W", "W", "W", "W", "W", "W", "W", "W", "W", "W", "W", "W", "W", "W", "W", "W", "W", "W", "W", "W", "W", "W", "W", "W", "W", "W", "W", "W", "W", "W", "W", "W", "W", "W", "W", "W", "W", "S"], "cell": [[9.5064, 0.0, 0.0], [0.0, 7.085652, 0.0], [0.0, 3.306638, 20.520443]], "positions": [[3.980553, 3.57431, 15.538214], [0.778667, 8.164961, 16.805854], [2.357415, 5.806002, 17.089904], [0.75948, 3.705721, 18.051934], [2.35324, 8.626635, 18.855884], [0.771143, 6.49474, 19.396754], [2.351229, 4.401709, 20.105956], [0.779672, 6.019751, 0.384308], [2.354873, 3.926343, 1.105237], [0.779405, 1.803068, 1.647833], [2.343355, 6.745892, 2.46273], [0.779276, 4.651814, 3.401707], [2.363669, 2.235191, 3.738856], [8.8349, 6.754398, 5.098228], [2.375026, 8.374814, 14.762679], [0.789555, 6.21193, 14.27539], [2.38017, 4.136817, 13.461806], [0.792773, 9.087098, 12.725691], [2.375191, 6.934928, 12.07725], [0.789928, 4.824446, 11.366699], [2.376487, 2.702839, 10.629491], [0.792022, 7.648742, 9.975844], [2.375578, 5.524716, 9.253304], [0.791513, 3.415069, 8.527454], [2.377148, 1.271236, 7.869416], [0.816213, 6.220039, 7.171876], [2.374373, 4.150304, 6.335879], [0.802282, 1.992595, 5.809252], [7.148007, 3.577455, 15.540064], [3.948671, 8.164961, 16.805854], [5.526467, 5.808583, 17.09346], [3.92723, 3.705721, 18.051934], [5.518628, 8.629117, 18.858048], [3.938602, 6.49474, 19.396754], [5.515135, 4.40253, 20.103687], [3.922786, 6.019751, 0.384308], [5.521802, 3.934693, 1.091998], [3.927075, 1.803068, 1.647833], [5.474083, 6.709707, 2.392942], [3.935554, 4.651814, 3.401707], [5.47361, 2.401154, 3.730914], [2.394807, 6.797532, 5.013921], [5.544196, 8.374584, 14.762307], [3.959191, 6.21193, 14.27539], [5.549453, 4.135948, 13.459526], [3.961523, 9.087098, 12.725691], [5.544515, 6.934683, 12.075684], [3.961228, 4.824446, 11.366699], [5.545737, 2.702557, 10.62697], [3.960952, 7.648742, 9.975844], [5.544409, 5.525206, 9.244322], [3.958869, 3.415069, 8.527454], [5.540559, 1.269195, 7.864312], [3.944127, 6.220039, 7.171876], [5.543248, 4.161199, 6.335008], [3.94777, 1.992595, 5.809252], [0.809061, 3.57431, 15.538214], [7.116869, 8.173673, 16.80508], [8.694762, 5.808583, 17.09346], [7.096555, 3.705716, 18.055618], [8.694252, 8.629117, 18.858048], [7.108073, 6.497263, 19.38802], [8.693723, 4.40253, 20.103687], [7.104429, 6.022378, 0.383685], [8.694344, 3.934693, 1.091998], [7.10644, 1.8503, 1.590904], [8.719027, 6.709707, 2.392942], [7.110615, 4.602471, 3.510059], [8.760127, 2.401154, 3.730914], [5.461114, 6.754398, 5.098228], [8.712256, 8.374584, 14.762307], [7.127573, 6.212168, 14.27719], [8.717287, 4.135948, 13.459526], [7.130348, 9.086265, 12.723914], [8.712267, 6.934683, 12.075684], [7.128778, 4.826263, 11.368425], [8.713637, 2.702557, 10.62697], [7.129687, 7.647632, 9.968282], [8.713147, 5.525206, 9.244322], [7.128391, 3.419617, 8.537041], [8.720137, 1.269195, 7.864312], [7.13337, 6.229128, 7.146013], [8.711898, 4.161199, 6.335008], [7.128226, 2.038903, 5.865621], [7.12124, 7.73949, 3.793159]]}, "relaxed_by_dft_angstrom": {"symbols": ["W", "W", "W", "W", "W", "W", "W", "W", "W", "W", "W", "W", "W", "W", "W", "W", "W", "W", "W", "W", "W", "W", "W", "W", "W", "W", "W", "W", "W", "W", "W", "W", "W", "W", "W", "W", "W", "W", "W", "W", "W", "W", "W", "W", "W", "W", "W", "W", "W", "W", "W", "W", "W", "W", "W", "W", "W", "W", "W", "W", "W", "W", "W", "W", "W", "W", "W", "W", "W", "W", "W", "W", "W", "W", "W", "W", "W", "W", "W", "W", "W", "W", "W", "W", "S"], "cell": [[9.5064, 0.0, 0.0], [0.0, 7.085652, 0.0], [0.0, 3.306638, 20.520443]], "positions": [[4.117432, 3.561605, 15.548064], [0.761591, 8.179098, 16.794573], [2.32197, 5.851708, 17.088947], [0.643559, 3.747868, 18.037568], [2.292629, 8.677639, 18.840647], [0.715131, 6.540685, 19.39045], [2.285305, 4.451073, 20.09568], [0.720525, 6.066179, 0.35608], [2.304645, 3.980799, 1.098802], [0.723599, 1.843395, 1.640495], [2.247016, 6.798738, 2.460033], [0.713966, 4.713265, 3.3498], [2.345099, 2.293005, 3.715952], [8.819634, 6.806313, 5.106992], [2.411532, 8.348377, 14.751708], [0.818703, 6.178329, 14.27726], [2.445796, 4.096951, 13.453125], [0.836802, 9.05074, 12.719095], [2.411712, 6.894565, 12.082924], [0.823704, 4.786598, 11.363778], [2.412624, 2.658924, 10.628735], [0.826269, 7.602783, 9.96615], [2.404133, 5.483802, 9.25361], [0.822362, 3.367788, 8.524698], [2.401759, 1.226119, 7.860647], [0.837404, 6.159386, 7.134197], [2.391598, 4.094337, 6.338415], [0.811864, 1.925748, 5.792176], [7.28571, 3.571681, 15.552553], [3.925724, 8.173535, 16.797094], [5.493677, 5.847921, 17.087835], [3.812094, 3.745852, 18.041905], [5.45175, 8.677054, 18.840346], [3.878245, 6.537995, 19.394294], [5.444009, 4.452493, 20.084857], [3.866248, 6.06594, 0.379453], [5.465293, 3.992923, 1.086937], [3.886274, 1.830256, 1.643232], [5.449414, 6.769896, 2.38311], [3.931603, 4.70998, 3.352751], [5.464815, 2.502691, 3.709445], [2.501812, 6.793934, 5.00159], [5.580081, 8.344588, 14.750919], [3.990159, 6.176644, 14.276623], [5.614474, 4.09659, 13.448824], [4.006861, 9.051297, 12.720162], [5.581742, 6.893004, 12.076238], [3.99731, 4.787046, 11.367647], [5.582421, 2.660261, 10.629685], [3.99432, 7.604665, 9.974943], [5.576284, 5.480492, 9.24496], [3.986498, 3.369078, 8.53527], [5.562981, 1.226577, 7.872078], [3.969246, 6.161556, 7.183966], [5.542786, 4.083991, 6.367861], [3.968229, 1.941314, 5.801091], [0.937203, 3.565399, 15.545674], [7.094827, 8.184769, 16.792515], [8.657699, 5.855, 17.08189], [6.98264, 3.737915, 18.049448], [8.635228, 8.675968, 18.836058], [7.047562, 6.54439, 19.383626], [8.630577, 4.455143, 20.078195], [7.042023, 6.061488, 0.369803], [8.642079, 3.990842, 1.082789], [7.05908, 1.897236, 1.57184], [8.665834, 6.7651, 2.353621], [7.094396, 4.731969, 4.117914], [8.727758, 2.489562, 3.712762], [5.467405, 6.797901, 5.149004], [8.747089, 8.346617, 14.751174], [7.158937, 6.174725, 14.279493], [8.781524, 4.095431, 13.444385], [7.175641, 9.048503, 12.717272], [8.751129, 6.893223, 12.074662], [7.166638, 4.783708, 11.361109], [8.752568, 2.658998, 10.625756], [7.165857, 7.602094, 9.964877], [8.750586, 5.480393, 9.23624], [7.160473, 3.368822, 8.532592], [8.749531, 1.22416, 7.863299], [7.159195, 6.169708, 7.128749], [8.752296, 4.084648, 6.352412], [7.140654, 1.964606, 5.85842], [7.09615, 7.795966, 3.755972]]}}, {"cell": "Σ5(210) tilt boundary with one S", "site": "interstitial, 6 neighbours at 2.27–2.69 Å and the next at 3.19", "energy_from_the_grain_eV": -3.124, "k_mesh": [4, 5, 2], "energy_eV": -874254.5977976766, "stress_GPa": [[0.299, 0.0821, 0.4081], [0.0821, 2.3514, 0.9944], [0.4081, 0.9944, -4.1736]], "total_site_moment_bohr_magnetons": 0.0, "start_made_by": "relaxation in the learned potential PET-OMat", "start_angstrom": {"symbols": ["W", "W", "W", "W", "W", "W", "W", "W", "W", "W", "W", "W", "W", "W", "W", "W", "W", "W", "W", "W", "W", "W", "W", "W", "W", "W", "W", "W", "W", "W", "W", "W", "W", "W", "W", "W", "W", "W", "W", "W", "W", "W", "W", "W", "W", "W", "W", "W", "W", "W", "W", "W", "W", "W", "W", "W", "W", "W", "W", "W", "W", "W", "W", "W", "W", "W", "W", "W", "W", "W", "W", "W", "W", "W", "W", "W", "W", "W", "W", "W", "W", "W", "W", "W", "S"], "cell": [[9.5064, 0.0, 0.0], [0.0, 7.085652, 0.0], [0.0, 3.306638, 20.520443]], "positions": [[3.97205, 3.561701, 15.516543], [0.772699, 8.16763, 16.781124], [2.357348, 5.811244, 17.051555], [0.749139, 3.711367, 18.023398], [2.353173, 8.648123, 18.804604], [0.759971, 6.501097, 19.349313], [2.351162, 4.409902, 20.049036], [0.749184, 6.052348, 0.332112], [2.354806, 3.900651, 0.925386], [0.748395, 1.797206, 1.602144], [2.343288, 6.795357, 2.348465], [0.33168, 4.736523, 4.162504], [2.363602, 2.311307, 3.701684], [8.600607, 6.860722, 5.037011], [2.374959, 8.354306, 14.744015], [0.790689, 6.192866, 14.264661], [2.380103, 4.113585, 13.442427], [0.794857, 9.060033, 12.71242], [2.375124, 6.906431, 12.062938], [0.795678, 4.79813, 11.35364], [2.37642, 2.669962, 10.621482], [0.798499, 7.611844, 9.956359], [2.375511, 5.501818, 9.213022], [0.79625, 3.377836, 8.533342], [2.377081, 1.225139, 7.839509], [0.787139, 6.189972, 7.090333], [2.374306, 4.106117, 6.385123], [0.785682, 1.957957, 5.794312], [7.14794, 3.559214, 15.519999], [3.954505, 8.16763, 16.781124], [5.530077, 5.810816, 17.059386], [3.937438, 3.711367, 18.023398], [5.53203, 8.64005, 18.833907], [3.949642, 6.501097, 19.349313], [5.530886, 4.414522, 20.078834], [3.953141, 6.052348, 0.332112], [5.51683, 3.942707, 1.074732], [3.957952, 1.797206, 1.602144], [5.510175, 6.755667, 2.422899], [4.383017, 4.736523, 4.162504], [5.537887, 2.271205, 3.719945], [2.39474, 6.879362, 5.020526], [5.544094, 8.357069, 14.743872], [3.957924, 6.192866, 14.264661], [5.547058, 4.114723, 13.448909], [3.959306, 9.060033, 12.71242], [5.540701, 6.90742, 12.06944], [3.955345, 4.79813, 11.35364], [5.540958, 2.670465, 10.634449], [3.954342, 7.611844, 9.956359], [5.53369, 5.497877, 9.248003], [3.953999, 3.377836, 8.533342], [5.536595, 1.235536, 7.876415], [3.973067, 6.189972, 7.090333], [5.593747, 4.100745, 6.42434], [3.964237, 1.957957, 5.794312], [0.817431, 3.561701, 15.516543], [7.116802, 8.163062, 16.784134], [8.69102, 5.810816, 17.059386], [7.096488, 3.716096, 18.026083], [8.680716, 8.64005, 18.833907], [7.108006, 6.509229, 19.379507], [8.677839, 4.414522, 20.078834], [7.104362, 6.040139, 0.374372], [8.699183, 3.942707, 1.074732], [7.106373, 1.811274, 1.630015], [8.682802, 6.755667, 2.422899], [7.110548, 4.650115, 3.24579], [8.695718, 2.271205, 3.719945], [5.695274, 6.860722, 5.037011], [8.712225, 8.357069, 14.743872], [7.127506, 6.192855, 14.266095], [8.719549, 4.114723, 13.448909], [7.130281, 9.062293, 12.715997], [8.715948, 6.90742, 12.06944], [7.128711, 4.801364, 11.365315], [8.718283, 2.670465, 10.634449], [7.12962, 7.612179, 9.977519], [8.723733, 5.497877, 9.248003], [7.128324, 3.36916, 8.586043], [8.723968, 1.235536, 7.876415], [7.133303, 6.198177, 7.190827], [8.661266, 4.100745, 6.42434], [7.128159, 1.978848, 5.827805], [2.367973, 4.634108, 3.174916]]}, "relaxed_by_dft_angstrom": {"symbols": ["W", "W", "W", "W", "W", "W", "W", "W", "W", "W", "W", "W", "W", "W", "W", "W", "W", "W", "W", "W", "W", "W", "W", "W", "W", "W", "W", "W", "W", "W", "W", "W", "W", "W", "W", "W", "W", "W", "W", "W", "W", "W", "W", "W", "W", "W", "W", "W", "W", "W", "W", "W", "W", "W", "W", "W", "W", "W", "W", "W", "W", "W", "W", "W", "W", "W", "W", "W", "W", "W", "W", "W", "W", "W", "W", "W", "W", "W", "W", "W", "W", "W", "W", "W", "S"], "cell": [[9.5064, 0.0, 0.0], [0.0, 7.085652, 0.0], [0.0, 3.306638, 20.520443]], "positions": [[4.126846, 3.565986, 15.541843], [0.741562, 8.196383, 16.777235], [2.312444, 5.891187, 17.069931], [0.623745, 3.780034, 18.023191], [2.273607, 8.730777, 18.804686], [0.68764, 6.587288, 19.369462], [2.265322, 4.50209, 20.044094], [0.665664, 6.119455, 0.345293], [2.279526, 4.012209, 0.997396], [0.685056, 1.889419, 1.609487], [2.248421, 6.924094, 2.30769], [0.273099, 4.692694, 4.141464], [2.35567, 2.373823, 3.699493], [8.627296, 6.82113, 5.066895], [2.409751, 8.321872, 14.736269], [0.822213, 6.150557, 14.273139], [2.452835, 4.06265, 13.429149], [0.84599, 9.012931, 12.704122], [2.418064, 6.85632, 12.061708], [0.838471, 4.748549, 11.351641], [2.420035, 2.614944, 10.61655], [0.840706, 7.556101, 9.948272], [2.418622, 5.444009, 9.210072], [0.839762, 3.319898, 8.516163], [2.411375, 1.171211, 7.831749], [0.837087, 6.121469, 7.076884], [2.408261, 4.007684, 6.375492], [0.809298, 1.866579, 5.765557], [7.297182, 3.565359, 15.541591], [3.920288, 8.205906, 16.777621], [5.479269, 5.882958, 17.068704], [3.801219, 3.785498, 18.025415], [5.448472, 8.714013, 18.825801], [3.865803, 6.591531, 19.374699], [5.439594, 4.493928, 20.063555], [3.869625, 6.120334, 0.347274], [5.449072, 4.015401, 1.079739], [3.900439, 1.881533, 1.609398], [5.450434, 6.830759, 2.409556], [4.440826, 4.688691, 4.25042], [5.532834, 2.278402, 3.698957], [2.455566, 6.856052, 5.012477], [5.577677, 8.325067, 14.737914], [3.988335, 6.150886, 14.273448], [5.620005, 4.064742, 13.436247], [4.008316, 9.0138, 12.706032], [5.583421, 6.856957, 12.074342], [3.997662, 4.749359, 11.352173], [5.588415, 2.616101, 10.631204], [3.998099, 7.557744, 9.953014], [5.579065, 5.437541, 9.24917], [3.989058, 3.319084, 8.521691], [5.575541, 1.177947, 7.87412], [4.003862, 6.123861, 7.096268], [5.623009, 4.008685, 6.424925], [3.990471, 1.860019, 5.777585], [0.965212, 3.562068, 15.5397], [7.083478, 8.20006, 16.779993], [8.649815, 5.880288, 17.066311], [6.96235, 3.781293, 18.017755], [8.606285, 8.717179, 18.823199], [7.031711, 6.582135, 19.368837], [8.595683, 4.496608, 20.063707], [7.021596, 6.109594, 0.354647], [8.630492, 4.020535, 1.073211], [7.041651, 1.881207, 1.594824], [8.584701, 6.844376, 2.420139], [7.065087, 4.726008, 3.225534], [8.66149, 2.295388, 3.696751], [5.740548, 6.817879, 5.049904], [8.747959, 8.326385, 14.738345], [7.158471, 6.152996, 14.279051], [8.795496, 4.065524, 13.434957], [7.181528, 9.017898, 12.71272], [8.760746, 6.857382, 12.072963], [7.172163, 4.75304, 11.368824], [8.762602, 2.617529, 10.629429], [7.173761, 7.557305, 9.976294], [8.765763, 5.437037, 9.24353], [7.170812, 3.312373, 8.578257], [8.75935, 1.180871, 7.871681], [7.168289, 6.126454, 7.191463], [8.705891, 4.014479, 6.396064], [7.152866, 1.8855, 5.820443], [2.384417, 4.790593, 3.286079]]}}, {"cell": "Σ5(210) tilt boundary with one S", "site": "in place of one W, 0.4 Å from site 1, 6 neighbours at 2.51–2.66 Å and the next at 3.05", "energy_from_the_grain_eV": -2.926, "k_mesh": [4, 5, 2], "energy_eV": -863857.2474677619, "stress_GPa": [[3.3242, 0.0237, -0.2184], [0.0237, 5.2903, -0.9057], [-0.2184, -0.9057, 0.4216]], "total_site_moment_bohr_magnetons": 0.0, "start_made_by": "relaxation in the learned potential PET-OMat", "start_angstrom": {"symbols": ["W", "W", "W", "W", "W", "W", "W", "W", "W", "W", "W", "W", "W", "W", "W", "W", "W", "W", "W", "W", "W", "W", "W", "W", "W", "W", "W", "W", "S", "W", "W", "W", "W", "W", "W", "W", "W", "W", "W", "W", "W", "W", "W", "W", "W", "W", "W", "W", "W", "W", "W", "W", "W", "W", "W", "W", "W", "W", "W", "W", "W", "W", "W", "W", "W", "W", "W", "W", "W", "W", "W", "W", "W", "W", "W", "W", "W", "W", "W", "W", "W", "W", "W", "W"], "cell": [[9.5064, 0.0, 0.0], [0.0, 7.085652, 0.0], [0.0, 3.306638, 20.520443]], "positions": [[3.757061, 3.597407, 15.564451], [0.770627, 8.229378, 16.810999], [2.358793, 5.871937, 17.153168], [0.745023, 3.772425, 18.075604], [2.354618, 8.694016, 18.880054], [0.767542, 6.55869, 19.422515], [2.352607, 4.454987, 20.129487], [0.766908, 6.070693, 0.417833], [2.356251, 3.965472, 1.13115], [0.768172, 1.830679, 1.664015], [2.344733, 6.746663, 2.483897], [0.773787, 4.63586, 3.43254], [2.365047, 2.262787, 3.736523], [8.733611, 6.810089, 5.012867], [2.376404, 8.292555, 14.740094], [0.76322, 6.159447, 14.305752], [2.381548, 4.087738, 13.387269], [0.789652, 9.054582, 12.714332], [2.376569, 6.890367, 12.063506], [0.779281, 4.792438, 11.362729], [2.377865, 2.671603, 10.606299], [0.793506, 7.618325, 9.954956], [2.376956, 5.505074, 9.216397], [0.791937, 3.401381, 8.508173], [2.378526, 1.25293, 7.844112], [0.79527, 6.211114, 7.10834], [2.375751, 4.14674, 6.308341], [0.791004, 1.987602, 5.790817], [7.149385, 3.234483, 15.532152], [3.959466, 8.229378, 16.810999], [5.514137, 5.917036, 17.120082], [3.944442, 3.772425, 18.075604], [5.523907, 8.692971, 18.872536], [3.94496, 6.55869, 19.422515], [5.539373, 4.448562, 20.100138], [3.938306, 6.070693, 0.417833], [5.526691, 3.963781, 1.124618], [3.941063, 1.830679, 1.664015], [5.516541, 6.746843, 2.477315], [3.943799, 4.63586, 3.43254], [5.534645, 2.262746, 3.736751], [2.396185, 6.811325, 5.01629], [5.543743, 8.37959, 14.739304], [3.988282, 6.159447, 14.305752], [5.605367, 4.075655, 13.584623], [3.967399, 9.054582, 12.714332], [5.541506, 6.878038, 12.078779], [3.974631, 4.792438, 11.362729], [5.543143, 2.67915, 10.621222], [3.962223, 7.618325, 9.954956], [5.550434, 5.504869, 9.226504], [3.961201, 3.401381, 8.508173], [5.547992, 1.254748, 7.84949], [3.967825, 6.211114, 7.10834], [5.545983, 4.147354, 6.31048], [3.961803, 1.987602, 5.790817], [1.035309, 3.597407, 15.564451], [7.118247, 8.188992, 16.812385], [8.709848, 5.917036, 17.120082], [7.097933, 3.777002, 17.974867], [8.691729, 8.692971, 18.872536], [7.109451, 6.555211, 19.417824], [8.67224, 4.448562, 20.100138], [7.105807, 6.077627, 0.406106], [8.692211, 3.963781, 1.124618], [7.107818, 1.83162, 1.661552], [8.679324, 6.746843, 2.477315], [7.111993, 4.634791, 3.4227], [8.701848, 2.262746, 3.736751], [5.565159, 6.810089, 5.012867], [8.715464, 8.37959, 14.739304], [7.128951, 6.22046, 14.278916], [8.664128, 4.075655, 13.584623], [7.131726, 9.021183, 12.673081], [8.718032, 6.878038, 12.078779], [7.130156, 4.778175, 11.387125], [8.718987, 2.67915, 10.621222], [7.131065, 7.616514, 9.962164], [8.709877, 5.504869, 9.226504], [7.129769, 3.399648, 8.511639], [8.71546, 1.254748, 7.84949], [7.134748, 6.211404, 7.110535], [8.711918, 4.147354, 6.31048], [7.129604, 1.987257, 5.791554]]}, "relaxed_by_dft_angstrom": {"symbols": ["W", "W", "W", "W", "W", "W", "W", "W", "W", "W", "W", "W", "W", "W", "W", "W", "W", "W", "W", "W", "W", "W", "W", "W", "W", "W", "W", "W", "S", "W", "W", "W", "W", "W", "W", "W", "W", "W", "W", "W", "W", "W", "W", "W", "W", "W", "W", "W", "W", "W", "W", "W", "W", "W", "W", "W", "W", "W", "W", "W", "W", "W", "W", "W", "W", "W", "W", "W", "W", "W", "W", "W", "W", "W", "W", "W", "W", "W", "W", "W", "W", "W", "W", "W"], "cell": [[9.5064, 0.0, 0.0], [0.0, 7.085652, 0.0], [0.0, 3.306638, 20.520443]], "positions": [[3.764333, 3.583627, 15.534464], [0.768426, 8.197681, 16.823576], [2.353305, 5.85459, 17.152453], [0.750443, 3.759407, 18.085338], [2.345188, 8.685198, 18.89051], [0.757349, 6.546555, 19.43205], [2.339645, 4.447296, 20.140311], [0.751253, 6.059321, 0.424609], [2.343257, 3.957854, 1.137628], [0.754445, 1.81687, 1.665634], [2.311861, 6.732304, 2.497274], [0.764488, 4.617254, 3.427516], [2.363432, 2.253584, 3.734363], [8.777384, 6.810633, 5.010746], [2.377769, 8.303963, 14.739982], [0.770477, 6.156165, 14.313065], [2.382215, 4.098109, 13.371822], [0.798219, 9.064953, 12.715252], [2.382219, 6.906396, 12.05856], [0.787211, 4.807875, 11.363843], [2.384761, 2.681814, 10.60117], [0.802585, 7.632287, 9.953036], [2.384776, 5.518291, 9.217275], [0.801076, 3.417194, 8.507436], [2.389708, 1.264087, 7.84719], [0.812497, 6.223274, 7.114986], [2.385462, 4.151951, 6.310954], [0.802508, 1.995095, 5.796788], [7.133201, 3.144317, 15.495624], [3.951615, 8.209337, 16.821647], [5.496215, 5.914926, 17.138229], [3.918739, 3.75899, 18.070334], [5.518736, 8.704421, 18.8686], [3.932286, 6.547184, 19.426808], [5.527266, 4.45032, 20.089687], [3.922145, 6.061296, 0.421766], [5.512859, 3.955948, 1.124217], [3.927752, 1.816338, 1.66351], [5.491064, 6.732984, 2.483051], [3.933889, 4.616686, 3.421417], [5.533677, 2.25136, 3.736748], [2.429989, 6.812972, 5.024327], [5.523094, 8.388657, 14.750961], [3.982516, 6.161781, 14.307295], [5.600636, 4.092221, 13.542691], [3.964706, 9.063913, 12.710897], [5.550422, 6.893917, 12.080253], [3.980615, 4.807345, 11.362359], [5.553551, 2.688759, 10.619186], [3.969234, 7.63193, 9.951696], [5.560396, 5.519181, 9.225136], [3.971176, 3.417127, 8.507064], [5.559221, 1.268824, 7.850068], [3.98183, 6.223326, 7.11715], [5.55618, 4.158192, 6.303058], [3.972072, 1.995485, 5.796798], [1.054335, 3.583016, 15.559741], [7.113132, 8.103793, 16.827782], [8.710965, 5.911689, 17.139605], [7.099217, 3.776382, 17.979146], [8.68192, 8.700049, 18.869758], [7.097478, 6.551844, 19.4275], [8.658616, 4.449551, 20.092525], [7.09012, 6.075188, 0.40603], [8.678785, 3.95508, 1.125311], [7.093569, 1.820817, 1.662538], [8.643552, 6.733522, 2.481733], [7.101748, 4.624496, 3.41717], [8.69919, 2.252199, 3.737525], [5.584072, 6.812066, 5.013269], [8.73418, 8.394517, 14.755348], [7.131835, 6.247606, 14.260486], [8.674455, 4.091263, 13.561911], [7.135214, 9.04282, 12.683241], [8.722317, 6.893023, 12.084104], [7.138829, 4.798692, 11.378053], [8.724088, 2.689133, 10.622005], [7.13965, 7.633128, 9.961777], [8.717385, 5.51935, 9.225782], [7.139687, 3.414469, 8.506629], [8.727589, 1.26914, 7.849853], [7.150466, 6.225582, 7.111369], [8.721454, 4.158994, 6.301064], [7.14028, 1.992695, 5.795054]]}}], "run_times": ["r²SCAN equation of state in the DFT code (1 atoms): 12 s on 16 vCPUs (Intel Xeon).", "vibrations with the learned potential PET-OMat (128 atoms): 84 s on 16 vCPUs (AMD EPYC).", "search for sites, and vibrations, with the learned potential PET-OMat, 4 runs (84 to 128 atoms): 157 to 235 s each on 16 vCPUs (AMD EPYC).", "r²SCAN relaxation, 7 runs (84 to 128 atoms): 60 to 2,498 s each on 16 vCPUs (AMD EPYC, Intel Xeon).", "r²SCAN relaxation, 5 runs (96 to 128 atoms): 114 to 579 s each on 60 vCPUs (AMD EPYC, Intel Xeon).", "search for the boundary's structure with the learned potential PET-OMat, 3 runs (84 to 108 atoms): 39 to 58 s each on 16 vCPUs (AMD EPYC, Intel Xeon)."]}